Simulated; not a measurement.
{"material": "Si in Ni at 750 K", "family": "solutes at the grain boundaries of a chip's metals", "design": {"metal": "Ni", "solute": "Si", "kelvin": 750}, "subject": "A solute's segregation to high-angle grain boundaries of a metal", "method": "The DFT code: r²SCAN with PAW at 420 eV and Gaussian smearing of 0.2 eV, extrapolated to none, with spin where the host is Ni, and a starting spin on solutes that may keep one. One solute lies in a cube of 108 atoms, or at one of three high-angle boundaries in a periodic bicrystal of 88 to 100. The learned potential PET-OMat (or PET-MAD, for O and F in Ni) picks up to four sites at each, and DFT relaxes them. The boundaries' widths, the harmonic vibrations and the thermal expansion come from such a potential. White and Coghlan's isotherm combines the sites. Each energy is corrected, from DFT's stress, for the strain that the cell would release if the grain could swell or the boundary widen. The boundary's stiffness is the potential's.", "check_against_measurements": {"summary": "Fourteen pairs, eleven in Cu or Ni and one each in Al, Pt and Nb, were compared with tracer diffusion, Auger spectra, microanalysis and boundary energies (among them Divinski and co-workers' on Ag, Bi, Ge and Ni in Cu), whose methods can differ by 0.3 eV, and by 0.9 for Fe in Cu. The change between two solutes, which was tested only in Cu and Ni, was 0.28 eV off, against 0.46 for predicting no change (in Cu alone, 0.27 against 0.34), with 17 of 18 large changes in the right direction, and our values were on average 0.2 eV too strong, and up to 0.5, or 0.7 for Co in Nb, a metal that isn't offered because one of our boundaries in it is unsound. The measured values were about 0.6 of ours, so the error grows with the strength, and none stronger than −1.1 eV was checked outside Fe. In Fe, which isn't offered, ten pairs did worse than predicting no change (0.55 against 0.35). Six more pairs, whose measurements are probably only bounds, came out 0.2 to 0.7 eV stronger than those, and nothing checks a solute in Ag, the deepest site or the added volume. The clean boundaries' energies, which the reports print, failed a check against hot metals (0.92 J/m² in Cu, against 0.63).", "properties": {"free energy of segregation to the boundaries": {"bar": "missed, with an error in a change of 0.28 eV on the fourteen pairs that we picked after seeing the measurements and before calculating, which is just at the bar and beats the 0.46 of predicting no change, and of 0.47 eV, with 12 of 18 large changes in the right direction, under the rules as first written, where predicting no change gives 0.39", "least_change_taken_as_resolved": "0.55 eV"}}, "failed": {"a clean boundary's energy": "an error in a change of 0.60 in the logarithm, against a bar of 0.30 and 0.50 for predicting no change"}}, "limits": "Three ordered boundaries stand for a polycrystal's. The sites fill independently, so solutes neither attract nor repel one another, beyond their own images 7 to 10 Å away. Whether the solute would dissolve or precipitate isn't tested. A site is set aside if the boundary rebuilds around it and stays so without the solute. In the small cell one grain can slide about 1 Å towards a solute. Such sites are kept, and their number is rough. A solute with no preference comes out near −0.05 eV, since the sites that are counted can make several monolayers. A solute with spin starts from one state in each cell, and no lower one is sought. In test cells of non-magnetic metals, of which only Cu's had a grain boundary, other starts lowered none by more than 0.13 eV, except Co in Au (0.7 eV).", "values": [{"property": "volume that one dissolved atom adds", "value": -0.4, "unit": "Å³"}, {"property": "free energy of segregation to the boundaries", "value": -0.335, "unit": "eV"}, {"property": "segregation energy at the deepest site that was calculated", "value": -0.42, "unit": "eV"}], "free_energy_of_segregation_eV_by_kelvin": {"400": -0.342, "500": -0.339, "600": -0.337, "700": -0.336, "800": -0.335, "900": -0.336}, "report": "Ni is fcc here, with a = 3.478 Å and a bulk modulus of 220 GPa, and is ferromagnetic, with 0.80 µB an atom.\nIn the grain, Si (in place of one Ni, 12 neighbours at 2.45 Å and the next at 3.49) changes the volume by -0.40 Å³, or -4% of one Ni atom's. The learned potential PET-OMat relaxed that cell, and r²SCAN's forces on it were too small to ask for a further step.\nThe energy to move one Si from the grain to each site, without vibrations, so that a negative one attracts it. The learned potential PET-OMat picked and first relaxed these sites, and r²SCAN in the DFT code relaxed them further wherever its forces asked for that. A site's number names a place in that clean boundary, and is the same for every solute in this metal. Its count can take in other sites that are nearly alike.\n  Σ5(210) tilt, clean 1.42 J/m² at 0 K:\n    -0.42 eV, counted as 7.4 sites/nm² (in place of one Ni, 0.1 Å from site 1, with like sites only 2.18 Å apart, 10 neighbours at 2.17–2.72 Å and the next at 3.26)\n    -0.41 eV, counted as 7.4 sites/nm² (in place of one Ni, 0.1 Å from site 1, with like sites only 2.18 Å apart, 10 neighbours at 2.17–2.61 Å and the next at 3.30)\n    -0.14 eV, counted as 7.4 sites/nm² (interstitial, 11 neighbours at 2.14–2.88 Å and the next at 3.47)\n  Σ9(221) tilt, clean 1.30 J/m² at 0 K:\n    -0.32 eV, counted as 11.0 sites/nm² (in place of one Ni, 0.0 Å from site 1, with like sites only 2.46 Å apart, 10 neighbours at 2.25–2.46 Å and the next at 3.40)\n    -0.10 eV, counted as 11.0 sites/nm² (in place of one Ni, 0.1 Å from site 2, with like sites only 2.46 Å apart, 10 neighbours at 2.25–2.51 Å and the next at 3.12)\n    -0.10 eV, counted as 11.0 sites/nm² (in place of one Ni, 0.0 Å from site 4, with like sites only 2.46 Å apart, 11 neighbours at 2.38–2.47 Å and the next at 3.43)\n  Σ5(100) twist, clean 1.24 J/m² at 0 K:\n    -0.31 eV, counted as 26.4 sites/nm² (in place of one Ni, 0.1 Å from site 1, with like sites only 2.27 Å apart, 10 neighbours at 2.23–2.53 Å and the next at 3.31)\n    -0.03 eV, counted as 26.4 sites/nm² (in place of one Ni, 0.0 Å from site 3, with like sites only 2.43 Å apart, 12 neighbours at 2.38–2.55 Å and the next at 3.45)\n    +0.07 eV, counted as 6.6 sites/nm² (in place of one Ni, 0.0 Å from site 4, 12 neighbours at 2.42–2.46 Å and the next at 3.40)\n    +0.32 eV, counted as 13.2 sites/nm² (interstitial, with the grains slid, 9 neighbours at 2.14–2.38 Å and the next at 3.01)\nTo the three boundaries together, at 750 K and a quarter of a monolayer, the free energy of segregation is -0.34 eV. It would be -0.34 without the vibrations and thermal expansion, which are the learned potential's, on the structures that it relaxed.\nThe isotherm gives every solute a lone atom's energy, even on neighbouring sites. If only every second one could fill where like sites are marked as close, and no site but those listed, the free energy would be -0.30 eV.", "cells": [{"cell": "clean grain", "dft_version": "0.2.0", "k_mesh": [6, 6, 6], "energy_eV": -631290.782181443, "stress_GPa": [[-0.0694, 0.0, 0.0], [0.0, -0.0694, -0.0], [0.0, -0.0, -0.0694]], "total_site_moment_bohr_magnetons": 86.29, "start_made_by": "the ideal lattice", "start_angstrom": {"symbols": ["Ni", "Ni", "Ni", "Ni", "Ni", "Ni", "Ni", "Ni", "Ni", "Ni", "Ni", "Ni", "Ni", "Ni", "Ni", "Ni", "Ni", "Ni", "Ni", "Ni", "Ni", "Ni", "Ni", "Ni", "Ni", "Ni", "Ni", "Ni", "Ni", "Ni", "Ni", "Ni", "Ni", "Ni", "Ni", "Ni", "Ni", "Ni", "Ni", "Ni", "Ni", "Ni", "Ni", "Ni", "Ni", "Ni", "Ni", "Ni", "Ni", "Ni", "Ni", "Ni", "Ni", "Ni", "Ni", "Ni", "Ni", "Ni", "Ni", "Ni", "Ni", "Ni", "Ni", "Ni", "Ni", "Ni", "Ni", "Ni", "Ni", "Ni", "Ni", "Ni", "Ni", "Ni", "Ni", "Ni", "Ni", "Ni", "Ni", "Ni", "Ni", "Ni", "Ni", "Ni", "Ni", "Ni", "Ni", "Ni", "Ni", "Ni", "Ni", "Ni", "Ni", "Ni", "Ni", "Ni", "Ni", "Ni", "Ni", "Ni", "Ni", "Ni", "Ni", "Ni", "Ni", "Ni", "Ni", "Ni"], "cell": [[10.4352, 0.0, 0.0], [0.0, 10.4352, 0.0], [0.0, 0.0, 10.4352]], "positions": [[0.0, 0.0, 0.0], [0.0, 1.7392, 1.7392], [1.7392, 0.0, 1.7392], [1.7392, 1.7392, 0.0], [0.0, 0.0, 3.4784], [0.0, 1.7392, 5.2176], [1.7392, 0.0, 5.2176], [1.7392, 1.7392, 3.4784], [0.0, 0.0, 6.9568], [0.0, 1.7392, 8.696], [1.7392, 0.0, 8.696], [1.7392, 1.7392, 6.9568], [0.0, 3.4784, 0.0], [0.0, 5.2176, 1.7392], [1.7392, 3.4784, 1.7392], [1.7392, 5.2176, 0.0], [0.0, 3.4784, 3.4784], [0.0, 5.2176, 5.2176], [1.7392, 3.4784, 5.2176], [1.7392, 5.2176, 3.4784], [0.0, 3.4784, 6.9568], [0.0, 5.2176, 8.696], [1.7392, 3.4784, 8.696], [1.7392, 5.2176, 6.9568], [0.0, 6.9568, 0.0], [0.0, 8.696, 1.7392], [1.7392, 6.9568, 1.7392], [1.7392, 8.696, 0.0], [0.0, 6.9568, 3.4784], [0.0, 8.696, 5.2176], [1.7392, 6.9568, 5.2176], [1.7392, 8.696, 3.4784], [0.0, 6.9568, 6.9568], [0.0, 8.696, 8.696], [1.7392, 6.9568, 8.696], [1.7392, 8.696, 6.9568], [3.4784, 0.0, 0.0], [3.4784, 1.7392, 1.7392], [5.2176, 0.0, 1.7392], [5.2176, 1.7392, 0.0], [3.4784, 0.0, 3.4784], [3.4784, 1.7392, 5.2176], [5.2176, 0.0, 5.2176], [5.2176, 1.7392, 3.4784], [3.4784, 0.0, 6.9568], [3.4784, 1.7392, 8.696], [5.2176, 0.0, 8.696], [5.2176, 1.7392, 6.9568], [3.4784, 3.4784, 0.0], [3.4784, 5.2176, 1.7392], [5.2176, 3.4784, 1.7392], [5.2176, 5.2176, 0.0], [3.4784, 3.4784, 3.4784], [3.4784, 5.2176, 5.2176], [5.2176, 3.4784, 5.2176], [5.2176, 5.2176, 3.4784], [3.4784, 3.4784, 6.9568], [3.4784, 5.2176, 8.696], [5.2176, 3.4784, 8.696], [5.2176, 5.2176, 6.9568], [3.4784, 6.9568, 0.0], [3.4784, 8.696, 1.7392], [5.2176, 6.9568, 1.7392], [5.2176, 8.696, 0.0], [3.4784, 6.9568, 3.4784], [3.4784, 8.696, 5.2176], [5.2176, 6.9568, 5.2176], [5.2176, 8.696, 3.4784], [3.4784, 6.9568, 6.9568], [3.4784, 8.696, 8.696], [5.2176, 6.9568, 8.696], [5.2176, 8.696, 6.9568], [6.9568, 0.0, 0.0], [6.9568, 1.7392, 1.7392], [8.696, 0.0, 1.7392], [8.696, 1.7392, 0.0], [6.9568, 0.0, 3.4784], [6.9568, 1.7392, 5.2176], [8.696, 0.0, 5.2176], [8.696, 1.7392, 3.4784], [6.9568, 0.0, 6.9568], [6.9568, 1.7392, 8.696], [8.696, 0.0, 8.696], [8.696, 1.7392, 6.9568], [6.9568, 3.4784, 0.0], [6.9568, 5.2176, 1.7392], [8.696, 3.4784, 1.7392], [8.696, 5.2176, 0.0], [6.9568, 3.4784, 3.4784], [6.9568, 5.2176, 5.2176], [8.696, 3.4784, 5.2176], [8.696, 5.2176, 3.4784], [6.9568, 3.4784, 6.9568], [6.9568, 5.2176, 8.696], [8.696, 3.4784, 8.696], [8.696, 5.2176, 6.9568], [6.9568, 6.9568, 0.0], [6.9568, 8.696, 1.7392], [8.696, 6.9568, 1.7392], [8.696, 8.696, 0.0], [6.9568, 6.9568, 3.4784], [6.9568, 8.696, 5.2176], [8.696, 6.9568, 5.2176], [8.696, 8.696, 3.4784], [6.9568, 6.9568, 6.9568], [6.9568, 8.696, 8.696], [8.696, 6.9568, 8.696], [8.696, 8.696, 6.9568]]}, "relaxed_by_dft_angstrom": {"symbols": ["Ni", "Ni", "Ni", "Ni", "Ni", "Ni", "Ni", "Ni", "Ni", "Ni", "Ni", "Ni", "Ni", "Ni", "Ni", "Ni", "Ni", "Ni", "Ni", "Ni", "Ni", "Ni", "Ni", "Ni", "Ni", "Ni", "Ni", "Ni", "Ni", "Ni", "Ni", "Ni", "Ni", "Ni", "Ni", "Ni", "Ni", "Ni", "Ni", "Ni", "Ni", "Ni", "Ni", "Ni", "Ni", "Ni", "Ni", "Ni", "Ni", "Ni", "Ni", "Ni", "Ni", "Ni", "Ni", "Ni", "Ni", "Ni", "Ni", "Ni", "Ni", "Ni", "Ni", "Ni", "Ni", "Ni", "Ni", "Ni", "Ni", "Ni", "Ni", "Ni", "Ni", "Ni", "Ni", "Ni", "Ni", "Ni", "Ni", "Ni", "Ni", "Ni", "Ni", "Ni", "Ni", "Ni", "Ni", "Ni", "Ni", "Ni", "Ni", "Ni", "Ni", "Ni", "Ni", "Ni", "Ni", "Ni", "Ni", "Ni", "Ni", "Ni", "Ni", "Ni", "Ni", "Ni", "Ni", "Ni"], "cell": [[10.4352, 0.0, 0.0], [0.0, 10.4352, 0.0], [0.0, 0.0, 10.4352]], "positions": [[-0.0, -0.0, -0.0], [-0.0, 1.7392, 1.7392], [1.7392, -0.0, 1.7392], [1.7392, 1.7392, -0.0], [-0.0, -0.0, 3.4784], [-0.0, 1.7392, 5.2176], [1.7392, -0.0, 5.2176], [1.7392, 1.7392, 3.4784], [-0.0, -0.0, 6.9568], [-0.0, 1.7392, 8.696], [1.7392, -0.0, 8.696], [1.7392, 1.7392, 6.9568], [-0.0, 3.4784, -0.0], [-0.0, 5.2176, 1.7392], [1.7392, 3.4784, 1.7392], [1.7392, 5.2176, -0.0], [-0.0, 3.4784, 3.4784], [-0.0, 5.2176, 5.2176], [1.7392, 3.4784, 5.2176], [1.7392, 5.2176, 3.4784], [-0.0, 3.4784, 6.9568], [-0.0, 5.2176, 8.696], [1.7392, 3.4784, 8.696], [1.7392, 5.2176, 6.9568], [-0.0, 6.9568, -0.0], [-0.0, 8.696, 1.7392], [1.7392, 6.9568, 1.7392], [1.7392, 8.696, -0.0], [-0.0, 6.9568, 3.4784], [-0.0, 8.696, 5.2176], [1.7392, 6.9568, 5.2176], [1.7392, 8.696, 3.4784], [-0.0, 6.9568, 6.9568], [-0.0, 8.696, 8.696], [1.7392, 6.9568, 8.696], [1.7392, 8.696, 6.9568], [3.4784, -0.0, -0.0], [3.4784, 1.7392, 1.7392], [5.2176, -0.0, 1.7392], [5.2176, 1.7392, -0.0], [3.4784, -0.0, 3.4784], [3.4784, 1.7392, 5.2176], [5.2176, -0.0, 5.2176], [5.2176, 1.7392, 3.4784], [3.4784, -0.0, 6.9568], [3.4784, 1.7392, 8.696], [5.2176, -0.0, 8.696], [5.2176, 1.7392, 6.9568], [3.4784, 3.4784, -0.0], [3.4784, 5.2176, 1.7392], [5.2176, 3.4784, 1.7392], [5.2176, 5.2176, -0.0], [3.4784, 3.4784, 3.4784], [3.4784, 5.2176, 5.2176], [5.2176, 3.4784, 5.2176], [5.2176, 5.2176, 3.4784], [3.4784, 3.4784, 6.9568], [3.4784, 5.2176, 8.696], [5.2176, 3.4784, 8.696], [5.2176, 5.2176, 6.9568], [3.4784, 6.9568, -0.0], [3.4784, 8.696, 1.7392], [5.2176, 6.9568, 1.7392], [5.2176, 8.696, -0.0], [3.4784, 6.9568, 3.4784], [3.4784, 8.696, 5.2176], [5.2176, 6.9568, 5.2176], [5.2176, 8.696, 3.4784], [3.4784, 6.9568, 6.9568], [3.4784, 8.696, 8.696], [5.2176, 6.9568, 8.696], [5.2176, 8.696, 6.9568], [6.9568, -0.0, -0.0], [6.9568, 1.7392, 1.7392], [8.696, -0.0, 1.7392], [8.696, 1.7392, -0.0], [6.9568, -0.0, 3.4784], [6.9568, 1.7392, 5.2176], [8.696, -0.0, 5.2176], [8.696, 1.7392, 3.4784], [6.9568, -0.0, 6.9568], [6.9568, 1.7392, 8.696], [8.696, -0.0, 8.696], [8.696, 1.7392, 6.9568], [6.9568, 3.4784, -0.0], [6.9568, 5.2176, 1.7392], [8.696, 3.4784, 1.7392], [8.696, 5.2176, -0.0], [6.9568, 3.4784, 3.4784], [6.9568, 5.2176, 5.2176], [8.696, 3.4784, 5.2176], [8.696, 5.2176, 3.4784], [6.9568, 3.4784, 6.9568], [6.9568, 5.2176, 8.696], [8.696, 3.4784, 8.696], [8.696, 5.2176, 6.9568], [6.9568, 6.9568, -0.0], [6.9568, 8.696, 1.7392], [8.696, 6.9568, 1.7392], [8.696, 8.696, -0.0], [6.9568, 6.9568, 3.4784], [6.9568, 8.696, 5.2176], [8.696, 6.9568, 5.2176], [8.696, 8.696, 3.4784], [6.9568, 6.9568, 6.9568], [6.9568, 8.696, 8.696], [8.696, 6.9568, 8.696], [8.696, 8.696, 6.9568]]}}, {"cell": "grain with one Si", "site": "in place of one Ni, 12 neighbours at 2.45 Å and the next at 3.49", "energy_from_the_grain_eV": 0.0, "dft_version": "0.2.0", "k_mesh": [6, 6, 6], "energy_eV": -626085.9817617176, "stress_GPa": [[0.0082, 0.0, -0.0], [0.0, 0.0082, -0.0], [-0.0, -0.0, 0.0082]], "total_site_moment_bohr_magnetons": 83.52, "start_made_by": "relaxation in the learned potential PET-OMat", "start_angstrom": {"symbols": ["Si", "Ni", "Ni", "Ni", "Ni", "Ni", "Ni", "Ni", "Ni", "Ni", "Ni", "Ni", "Ni", "Ni", "Ni", "Ni", "Ni", "Ni", "Ni", "Ni", "Ni", "Ni", "Ni", "Ni", "Ni", "Ni", "Ni", "Ni", "Ni", "Ni", "Ni", "Ni", "Ni", "Ni", "Ni", "Ni", "Ni", "Ni", "Ni", "Ni", "Ni", "Ni", "Ni", "Ni", "Ni", "Ni", "Ni", "Ni", "Ni", "Ni", "Ni", "Ni", "Ni", "Ni", "Ni", "Ni", "Ni", "Ni", "Ni", "Ni", "Ni", "Ni", "Ni", "Ni", "Ni", "Ni", "Ni", "Ni", "Ni", "Ni", "Ni", "Ni", "Ni", "Ni", "Ni", "Ni", "Ni", "Ni", "Ni", "Ni", "Ni", "Ni", "Ni", "Ni", "Ni", "Ni", "Ni", "Ni", "Ni", "Ni", "Ni", "Ni", "Ni", "Ni", "Ni", "Ni", "Ni", "Ni", "Ni", "Ni", "Ni", "Ni", "Ni", "Ni", "Ni", "Ni", "Ni", "Ni"], "cell": [[10.4352, 0.0, 0.0], [0.0, 10.4352, 0.0], [0.0, 0.0, 10.4352]], "positions": [[0.001142, 0.002503, 0.005775], [0.001142, 1.732171, 1.735443], [1.730809, 0.002503, 1.735443], [1.730809, 1.732171, 0.005775], [0.001142, 0.002503, 3.493803], [0.001142, 1.744212, 5.223375], [1.74285, 0.002503, 5.223375], [1.739335, 1.740697, 3.481977], [0.001142, 0.002503, 6.952947], [0.001142, 1.732171, 8.711307], [1.730809, 0.002503, 8.711307], [1.739335, 1.740697, 6.964773], [0.001142, 3.490531, 0.005775], [0.001142, 5.220103, 1.747484], [1.739335, 3.478705, 1.743969], [1.74285, 5.220103, 0.005775], [0.001142, 3.483935, 3.487207], [0.001142, 5.220103, 5.223375], [1.741902, 3.480503, 5.223375], [1.741902, 5.220103, 3.483775], [0.001142, 3.483935, 6.959543], [0.001142, 5.220103, 8.699267], [1.739335, 3.478705, 8.702781], [1.741902, 5.220103, 6.962976], [0.001142, 6.949675, 0.005775], [0.001142, 8.708035, 1.735443], [1.739335, 6.961501, 1.743969], [1.730809, 8.708035, 0.005775], [0.001142, 6.956271, 3.487207], [0.001142, 8.695995, 5.223375], [1.741902, 6.959704, 5.223375], [1.739335, 8.699509, 3.481977], [0.001142, 6.956271, 6.959543], [0.001142, 8.708035, 8.711307], [1.739335, 6.961501, 8.702781], [1.739335, 8.699509, 6.964773], [3.48917, 0.002503, 0.005775], [3.477343, 1.740697, 1.743969], [5.218742, 0.002503, 1.747484], [5.218742, 1.744212, 0.005775], [3.482574, 0.002503, 3.487207], [3.479141, 1.743263, 5.223375], [5.218742, 0.002503, 5.223375], [5.218742, 1.743263, 3.483775], [3.482574, 0.002503, 6.959543], [3.477343, 1.740697, 8.702781], [5.218742, 0.002503, 8.699267], [5.218742, 1.743263, 6.962976], [3.482574, 3.483935, 0.005775], [3.479141, 5.220103, 1.746535], [5.218742, 3.480503, 1.746535], [5.218742, 5.220103, 0.005775], [3.478349, 3.47971, 3.482982], [3.479895, 5.220103, 5.223375], [5.218742, 3.481257, 5.223375], [5.218742, 5.220103, 3.484529], [3.478349, 3.47971, 6.963768], [3.479141, 5.220103, 8.700215], [5.218742, 3.480503, 8.700215], [5.218742, 5.220103, 6.962221], [3.482574, 6.956271, 0.005775], [3.477343, 8.699509, 1.743969], [5.218742, 6.959704, 1.746535], [5.218742, 8.695995, 0.005775], [3.478349, 6.960496, 3.482982], [3.479141, 8.696943, 5.223375], [5.218742, 6.958949, 5.223375], [5.218742, 8.696943, 3.483775], [3.478349, 6.960496, 6.963768], [3.477343, 8.699509, 8.702781], [5.218742, 6.959704, 8.700215], [5.218742, 8.696943, 6.962976], [6.948313, 0.002503, 0.005775], [6.96014, 1.740697, 1.743969], [8.706674, 0.002503, 1.735443], [8.706674, 1.732171, 0.005775], [6.95491, 0.002503, 3.487207], [6.958342, 1.743263, 5.223375], [8.694633, 0.002503, 5.223375], [8.698148, 1.740697, 3.481977], [6.95491, 0.002503, 6.959543], [6.96014, 1.740697, 8.702781], [8.706674, 0.002503, 8.711307], [8.698148, 1.740697, 6.964773], [6.95491, 3.483935, 0.005775], [6.958342, 5.220103, 1.746535], [8.698148, 3.478705, 1.743969], [8.694633, 5.220103, 0.005775], [6.959134, 3.47971, 3.482982], [6.957588, 5.220103, 5.223375], [8.695581, 3.480503, 5.223375], [8.695581, 5.220103, 3.483775], [6.959134, 3.47971, 6.963768], [6.958342, 5.220103, 8.700215], [8.698148, 3.478705, 8.702781], [8.695581, 5.220103, 6.962976], [6.95491, 6.956271, 0.005775], [6.96014, 8.699509, 1.743969], [8.698148, 6.961501, 1.743969], [8.706674, 8.708035, 0.005775], [6.959134, 6.960496, 3.482982], [6.958342, 8.696943, 5.223375], [8.695581, 6.959704, 5.223375], [8.698148, 8.699509, 3.481977], [6.959134, 6.960496, 6.963768], [6.96014, 8.699509, 8.702781], [8.698148, 6.961501, 8.702781], [8.698148, 8.699509, 6.964773]]}, "relaxed_by_dft_angstrom": {"symbols": ["Si", "Ni", "Ni", "Ni", "Ni", "Ni", "Ni", "Ni", "Ni", "Ni", "Ni", "Ni", "Ni", "Ni", "Ni", "Ni", "Ni", "Ni", "Ni", "Ni", "Ni", "Ni", "Ni", "Ni", "Ni", "Ni", "Ni", "Ni", "Ni", "Ni", "Ni", "Ni", "Ni", "Ni", "Ni", "Ni", "Ni", "Ni", "Ni", "Ni", "Ni", "Ni", "Ni", "Ni", "Ni", "Ni", "Ni", "Ni", "Ni", "Ni", "Ni", "Ni", "Ni", "Ni", "Ni", "Ni", "Ni", "Ni", "Ni", "Ni", "Ni", "Ni", "Ni", "Ni", "Ni", "Ni", "Ni", "Ni", "Ni", "Ni", "Ni", "Ni", "Ni", "Ni", "Ni", "Ni", "Ni", "Ni", "Ni", "Ni", "Ni", "Ni", "Ni", "Ni", "Ni", "Ni", "Ni", "Ni", "Ni", "Ni", "Ni", "Ni", "Ni", "Ni", "Ni", "Ni", "Ni", "Ni", "Ni", "Ni", "Ni", "Ni", "Ni", "Ni", "Ni", "Ni", "Ni", "Ni"], "cell": [[10.4352, 0.0, 0.0], [0.0, 10.4352, 0.0], [0.0, 0.0, 10.4352]], "positions": [[0.001142, 0.002503, 0.005775], [0.001142, 1.732171, 1.735443], [1.73081, 0.002503, 1.735443], [1.73081, 1.732171, 0.005775], [0.001142, 0.002503, 3.493803], [0.001142, 1.744212, 5.223375], [1.74285, 0.002503, 5.223375], [1.739336, 1.740697, 3.481977], [0.001142, 0.002503, 6.952947], [0.001142, 1.732171, 8.711307], [1.73081, 0.002503, 8.711307], [1.739336, 1.740697, 6.964773], [0.001142, 3.490531, 0.005775], [0.001142, 5.220103, 1.747484], [1.739336, 3.478705, 1.743969], [1.74285, 5.220103, 0.005775], [0.001142, 3.483935, 3.487207], [0.001142, 5.220103, 5.223375], [1.741902, 3.480503, 5.223375], [1.741902, 5.220103, 3.483775], [0.001142, 3.483935, 6.959543], [0.001142, 5.220103, 8.699267], [1.739336, 3.478705, 8.702781], [1.741902, 5.220103, 6.962976], [0.001142, 6.949675, 0.005775], [0.001142, 8.708035, 1.735443], [1.739336, 6.961501, 1.743969], [1.73081, 8.708035, 0.005775], [0.001142, 6.956271, 3.487207], [0.001142, 8.695995, 5.223375], [1.741902, 6.959704, 5.223375], [1.739336, 8.699509, 3.481977], [0.001142, 6.956271, 6.959543], [0.001142, 8.708035, 8.711307], [1.739336, 6.961501, 8.702781], [1.739336, 8.699509, 6.964773], [3.48917, 0.002503, 0.005775], [3.477344, 1.740697, 1.743969], [5.218742, 0.002503, 1.747484], [5.218742, 1.744212, 0.005775], [3.482574, 0.002503, 3.487207], [3.479141, 1.743263, 5.223375], [5.218742, 0.002503, 5.223375], [5.218742, 1.743263, 3.483775], [3.482574, 0.002503, 6.959543], [3.477344, 1.740697, 8.702781], [5.218742, 0.002503, 8.699267], [5.218742, 1.743263, 6.962976], [3.482574, 3.483935, 0.005775], [3.479141, 5.220103, 1.746535], [5.218742, 3.480503, 1.746535], [5.218742, 5.220103, 0.005775], [3.478349, 3.47971, 3.482982], [3.479896, 5.220103, 5.223375], [5.218742, 3.481257, 5.223375], [5.218742, 5.220103, 3.484529], [3.478349, 3.47971, 6.963768], [3.479141, 5.220103, 8.700215], [5.218742, 3.480503, 8.700215], [5.218742, 5.220103, 6.962221], [3.482574, 6.956271, 0.005775], [3.477344, 8.699509, 1.743969], [5.218742, 6.959704, 1.746535], [5.218742, 8.695995, 0.005775], [3.478349, 6.960496, 3.482982], [3.479141, 8.696943, 5.223375], [5.218742, 6.958949, 5.223375], [5.218742, 8.696943, 3.483775], [3.478349, 6.960496, 6.963768], [3.477344, 8.699509, 8.702781], [5.218742, 6.959704, 8.700215], [5.218742, 8.696943, 6.962976], [6.948314, 0.002503, 0.005775], [6.96014, 1.740697, 1.743969], [8.706674, 0.002503, 1.735443], [8.706674, 1.732171, 0.005775], [6.95491, 0.002503, 3.487207], [6.958342, 1.743263, 5.223375], [8.694633, 0.002503, 5.223375], [8.698148, 1.740697, 3.481977], [6.95491, 0.002503, 6.959543], [6.96014, 1.740697, 8.702781], [8.706674, 0.002503, 8.711307], [8.698148, 1.740697, 6.964773], [6.95491, 3.483935, 0.005775], [6.958342, 5.220103, 1.746535], [8.698148, 3.478705, 1.743969], [8.694633, 5.220103, 0.005775], [6.959135, 3.47971, 3.482982], [6.957588, 5.220103, 5.223375], [8.695582, 3.480503, 5.223375], [8.695582, 5.220103, 3.483775], [6.959135, 3.47971, 6.963768], [6.958342, 5.220103, 8.700215], [8.698148, 3.478705, 8.702781], [8.695582, 5.220103, 6.962976], [6.95491, 6.956271, 0.005775], [6.96014, 8.699509, 1.743969], [8.698148, 6.961501, 1.743969], [8.706674, 8.708035, 0.005775], [6.959135, 6.960496, 3.482982], [6.958342, 8.696943, 5.223375], [8.695582, 6.959704, 5.223375], [8.698148, 8.699509, 3.481977], [6.959135, 6.960496, 6.963768], [6.96014, 8.699509, 8.702781], [8.698148, 6.961501, 8.702781], [8.698148, 8.699509, 6.964773]]}}, {"cell": "clean Σ5(210) tilt boundary", "dft_version": "0.2.0", "k_mesh": [5, 4, 2], "energy_eV": -514375.4687607335, "stress_GPa": [[2.1371, 0.0001, -0.1348], [0.0001, 3.2277, -0.0637], [-0.1348, -0.0637, -0.5934]], "total_site_moment_bohr_magnetons": 72.12, "start_made_by": "relaxation in the learned potential PET-OMat", "start_angstrom": {"symbols": ["Ni", "Ni", "Ni", "Ni", "Ni", "Ni", "Ni", "Ni", "Ni", "Ni", "Ni", "Ni", "Ni", "Ni", "Ni", "Ni", "Ni", "Ni", "Ni", "Ni", "Ni", "Ni", "Ni", "Ni", "Ni", "Ni", "Ni", "Ni", "Ni", "Ni", "Ni", "Ni", "Ni", "Ni", "Ni", "Ni", "Ni", "Ni", "Ni", "Ni", "Ni", "Ni", "Ni", "Ni", "Ni", "Ni", "Ni", "Ni", "Ni", "Ni", "Ni", "Ni", "Ni", "Ni", "Ni", "Ni", "Ni", "Ni", "Ni", "Ni", "Ni", "Ni", "Ni", "Ni", "Ni", "Ni", "Ni", "Ni", "Ni", "Ni", "Ni", "Ni", "Ni", "Ni", "Ni", "Ni", "Ni", "Ni", "Ni", "Ni", "Ni", "Ni", "Ni", "Ni", "Ni", "Ni", "Ni", "Ni"], "cell": [[6.9568, 0.0, 0.0], [0.0, 7.777939, -0.0], [-0.028987, 1.490772, 17.769768]], "positions": [[1.725689, 1.976491, 14.00694], [3.465594, 3.524766, 14.529342], [1.725414, 5.067471, 15.390601], [1.724205, 2.766764, 16.230009], [3.46329, 4.294978, 16.908952], [6.940482, 1.99427, 17.748361], [1.750888, 2.046204, 0.839851], [3.490792, 3.594479, 1.362253], [3.485547, 1.214253, 2.464736], [1.741833, 2.018969, 4.109696], [1.741341, 7.460923, 3.548519], [6.948535, 8.245686, 12.904457], [1.735941, 1.999016, 11.820674], [3.474649, 3.552001, 11.259497], [3.475516, 1.204352, 10.425096], [1.737266, 2.798121, 9.601908], [1.737673, 8.230225, 8.861344], [3.477462, 2.002513, 8.084547], [1.73902, 3.568457, 7.284646], [1.739609, 1.229714, 6.507849], [3.479215, 2.772849, 5.767285], [3.480165, 0.477648, 4.944097], [3.464889, 5.86546, 14.00694], [5.204794, 7.413736, 14.529342], [3.464614, 8.956441, 15.390601], [3.463405, 6.655733, 16.230009], [5.20249, 8.183947, 16.908952], [1.722882, 5.88324, 17.748361], [3.490088, 5.935173, 0.839851], [5.229992, 7.483448, 1.362253], [5.224747, 5.103223, 2.464736], [3.481033, 5.907939, 4.109696], [3.480541, 3.571954, 3.548519], [1.730935, 4.356716, 12.904457], [3.475141, 5.887986, 11.820674], [5.213849, 7.44097, 11.259497], [5.214716, 5.093322, 10.425096], [3.476466, 6.68709, 9.601908], [3.476873, 4.341256, 8.861344], [5.216662, 5.891482, 8.084547], [3.47822, 7.457426, 7.284646], [3.478809, 5.118683, 6.507849], [5.218415, 6.661819, 5.767285], [5.219365, 4.366617, 4.944097], [5.204089, 1.976491, 14.00694], [6.943994, 3.524766, 14.529342], [5.203814, 5.067471, 15.390601], [5.202605, 2.766764, 16.230009], [6.94169, 4.294978, 16.908952], [3.462082, 1.99427, 17.748361], [5.229288, 2.046204, 0.839851], [6.969192, 3.594479, 1.362253], [6.963947, 1.214253, 2.464736], [5.220233, 2.018969, 4.109696], [5.219741, 7.460923, 3.548519], [3.470135, 8.245686, 12.904457], [5.214341, 1.999016, 11.820674], [6.953049, 3.552001, 11.259497], [6.953916, 1.204352, 10.425096], [5.215666, 2.798121, 9.601908], [5.216073, 8.230225, 8.861344], [6.955862, 2.002513, 8.084547], [5.21742, 3.568457, 7.284646], [5.218009, 1.229714, 6.507849], [6.957615, 2.772849, 5.767285], [6.958565, 0.477648, 4.944097], [6.943289, 5.86546, 14.00694], [1.726394, 7.413736, 14.529342], [6.943014, 8.956441, 15.390601], [6.941805, 6.655733, 16.230009], [1.72409, 8.183947, 16.908952], [5.201282, 5.88324, 17.748361], [6.968488, 5.935173, 0.839851], [1.751592, 7.483448, 1.362253], [1.746347, 5.103223, 2.464736], [6.959433, 5.907939, 4.109696], [6.958941, 3.571954, 3.548519], [5.209335, 4.356716, 12.904457], [6.953541, 5.887986, 11.820674], [1.735449, 7.44097, 11.259497], [1.736316, 5.093322, 10.425096], [6.954866, 6.68709, 9.601908], [6.955273, 4.341256, 8.861344], [1.738262, 5.891482, 8.084547], [6.95662, 7.457426, 7.284646], [6.957209, 5.118683, 6.507849], [1.740015, 6.661819, 5.767285], [1.740965, 4.366617, 4.944097]]}, "relaxed_by_dft_angstrom": {"symbols": ["Ni", "Ni", "Ni", "Ni", "Ni", "Ni", "Ni", "Ni", "Ni", "Ni", "Ni", "Ni", "Ni", "Ni", "Ni", "Ni", "Ni", "Ni", "Ni", "Ni", "Ni", "Ni", "Ni", "Ni", "Ni", "Ni", "Ni", "Ni", "Ni", "Ni", "Ni", "Ni", "Ni", "Ni", "Ni", "Ni", "Ni", "Ni", "Ni", "Ni", "Ni", "Ni", "Ni", "Ni", "Ni", "Ni", "Ni", "Ni", "Ni", "Ni", "Ni", "Ni", "Ni", "Ni", "Ni", "Ni", "Ni", "Ni", "Ni", "Ni", "Ni", "Ni", "Ni", "Ni", "Ni", "Ni", "Ni", "Ni", "Ni", "Ni", "Ni", "Ni", "Ni", "Ni", "Ni", "Ni", "Ni", "Ni", "Ni", "Ni", "Ni", "Ni", "Ni", "Ni", "Ni", "Ni", "Ni", "Ni"], "cell": [[6.9568, 0.0, 0.0], [0.0, 7.777939, 0.0], [-0.028987, 1.490772, 17.769768]], "positions": [[1.725985, 1.972552, 14.000252], [3.465675, 3.532944, 14.53777], [1.725301, 5.07047, 15.395501], [1.724402, 2.764962, 16.223142], [3.463093, 4.296779, 16.915819], [6.940594, 1.991271, 17.74346], [1.750807, 2.038026, 0.831423], [3.490496, 3.598417, 1.368941], [3.485881, 1.221099, 2.466996], [1.742325, 2.009432, 4.12137], [1.741879, 7.462393, 3.549347], [6.948201, 8.238841, 12.902197], [1.735403, 1.997546, 11.819846], [3.474157, 3.561537, 11.247823], [3.475233, 1.210341, 10.416541], [1.736974, 2.797215, 9.600503], [1.737571, 8.229402, 8.856808], [3.477402, 2.004237, 8.085435], [1.739079, 3.566733, 7.283758], [1.739711, 1.230537, 6.512385], [3.479508, 2.773755, 5.76869], [3.480449, 0.471659, 4.952652], [3.465185, 5.861522, 14.000252], [5.204875, 7.421913, 14.53777], [3.464501, 8.95944, 15.395501], [3.463602, 6.653932, 16.223142], [5.202293, 8.185749, 16.915819], [1.722994, 5.880241, 17.74346], [3.490007, 5.926995, 0.831423], [5.229696, 7.487387, 1.368941], [5.225081, 5.110068, 2.466996], [3.481525, 5.898402, 4.12137], [3.481079, 3.573424, 3.549347], [1.730601, 4.349871, 12.902197], [3.474603, 5.886515, 11.819846], [5.213357, 7.450507, 11.247823], [5.214433, 5.09931, 10.416541], [3.476174, 6.686184, 9.600503], [3.476771, 4.340433, 8.856808], [5.216602, 5.893207, 8.085435], [3.478279, 7.455702, 7.283758], [3.478911, 5.119506, 6.512385], [5.218708, 6.662724, 5.76869], [5.219649, 4.360629, 4.952652], [5.204385, 1.972552, 14.000252], [6.944075, 3.532944, 14.53777], [5.203701, 5.07047, 15.395501], [5.202802, 2.764962, 16.223142], [6.941493, 4.296779, 16.915819], [3.462194, 1.991271, 17.74346], [5.229207, 2.038026, 0.831423], [6.968896, 3.598417, 1.368941], [6.964281, 1.221099, 2.466996], [5.220725, 2.009432, 4.12137], [5.220279, 7.462393, 3.549347], [3.469801, 8.238841, 12.902197], [5.213803, 1.997546, 11.819846], [6.952557, 3.561537, 11.247823], [6.953633, 1.210341, 10.416541], [5.215374, 2.797215, 9.600503], [5.215971, 8.229402, 8.856808], [6.955802, 2.004237, 8.085435], [5.217479, 3.566733, 7.283758], [5.218111, 1.230537, 6.512385], [6.957908, 2.773755, 5.76869], [6.958849, 0.471659, 4.952652], [6.943585, 5.861522, 14.000252], [1.726475, 7.421913, 14.53777], [6.942901, 8.95944, 15.395501], [6.942002, 6.653932, 16.223142], [1.723893, 8.185749, 16.915819], [5.201394, 5.880241, 17.74346], [6.968407, 5.926995, 0.831423], [1.751296, 7.487387, 1.368941], [1.746681, 5.110068, 2.466996], [6.959925, 5.898402, 4.12137], [6.959479, 3.573424, 3.549347], [5.209001, 4.349871, 12.902197], [6.953003, 5.886515, 11.819846], [1.734957, 7.450507, 11.247823], [1.736033, 5.09931, 10.416541], [6.954574, 6.686184, 9.600503], [6.955171, 4.340433, 8.856808], [1.738202, 5.893207, 8.085435], [6.956679, 7.455702, 7.283758], [6.957311, 5.119506, 6.512385], [1.740308, 6.662724, 5.76869], [1.741249, 4.360629, 4.952652]]}}, {"cell": "Σ5(210) tilt boundary with one Si", "site": "in place of one Ni, 0.1 Å from site 1, with like sites only 2.18 Å apart, 10 neighbours at 2.17–2.72 Å and the next at 3.26", "energy_from_the_grain_eV": -0.42, "dft_version": "0.2.0", "k_mesh": [5, 4, 2], "energy_eV": -509171.08692449564, "stress_GPa": [[2.1413, 0.0035, -0.1365], [0.0035, 3.3352, 0.0646], [-0.1365, 0.0646, -0.1832]], "total_site_moment_bohr_magnetons": 69.2, "start_made_by": "relaxation in the learned potential PET-OMat", "start_angstrom": {"symbols": ["Ni", "Ni", "Ni", "Ni", "Ni", "Ni", "Ni", "Ni", "Ni", "Ni", "Ni", "Ni", "Ni", "Ni", "Ni", "Ni", "Ni", "Ni", "Ni", "Ni", "Ni", "Ni", "Ni", "Ni", "Ni", "Ni", "Ni", "Ni", "Ni", "Ni", "Ni", "Ni", "Ni", "Ni", "Ni", "Ni", "Ni", "Ni", "Ni", "Ni", "Ni", "Ni", "Ni", "Ni", "Ni", "Ni", "Ni", "Ni", "Ni", "Ni", "Ni", "Si", "Ni", "Ni", "Ni", "Ni", "Ni", "Ni", "Ni", "Ni", "Ni", "Ni", "Ni", "Ni", "Ni", "Ni", "Ni", "Ni", "Ni", "Ni", "Ni", "Ni", "Ni", "Ni", "Ni", "Ni", "Ni", "Ni", "Ni", "Ni", "Ni", "Ni", "Ni", "Ni", "Ni", "Ni", "Ni", "Ni"], "cell": [[6.9568, 0.0, 0.0], [0.0, 7.777939, 0.0], [-0.028987, 1.490772, 17.769768]], "positions": [[1.726167, 2.035433, 14.009814], [3.465077, 3.591774, 14.563606], [1.72438, 5.129139, 15.406329], [1.723526, 2.833189, 16.247622], [3.462841, 4.36115, 16.935022], [6.940252, 2.052989, 17.750492], [1.701628, 2.129406, 0.911954], [3.490104, 3.653394, 1.371722], [3.486375, 1.216776, 2.47268], [1.747245, 1.954119, 4.128466], [1.745983, 7.400088, 3.544462], [6.948354, 8.255663, 12.913557], [1.734649, 1.976773, 11.82626], [3.4748, 3.540571, 11.257977], [3.475563, 1.186218, 10.421607], [1.737136, 2.768337, 9.604489], [1.737906, 8.19668, 8.859591], [3.477667, 1.967877, 8.087574], [1.737096, 3.52566, 7.28072], [1.738473, 1.187529, 6.512047], [3.47976, 2.728193, 5.770259], [3.480642, 0.419538, 4.954635], [3.46386, 5.915596, 14.001278], [5.203698, 7.479074, 14.55262], [3.464161, 9.025826, 15.407472], [3.463404, 6.723455, 16.217259], [5.199257, 8.251984, 16.925938], [1.724256, 5.946915, 17.754045], [3.489096, 5.984179, 0.851728], [5.220226, 7.554149, 1.366774], [5.232093, 5.086546, 2.46438], [3.481435, 5.844046, 4.131208], [3.48084, 3.51823, 3.547847], [1.731874, 4.365276, 12.910177], [3.475157, 5.865211, 11.821183], [5.21445, 7.430842, 11.257935], [5.214972, 5.074331, 10.420001], [3.476383, 6.65819, 9.604374], [3.477113, 4.306376, 8.85903], [5.215565, 5.855103, 8.08798], [3.478518, 7.414306, 7.285706], [3.47907, 5.07199, 6.509938], [5.218342, 6.613196, 5.769516], [5.231307, 4.305651, 4.940298], [5.202447, 2.035829, 14.009518], [6.943975, 3.589375, 14.554223], [5.203456, 5.129036, 15.405657], [5.202917, 2.832862, 16.247042], [6.94095, 4.364121, 16.948439], [3.46189, 2.065529, 17.75771], [5.277385, 2.129333, 0.910285], [6.967106, 3.729836, 1.310831], [6.963646, 1.157685, 2.498043], [5.216189, 1.954588, 4.12887], [5.215277, 7.400487, 3.544205], [3.470285, 8.256772, 12.911019], [5.214895, 1.976233, 11.825907], [6.952913, 3.541555, 11.257953], [6.9543, 1.187239, 10.418322], [5.215856, 2.768202, 9.604333], [5.216347, 8.196709, 8.859513], [6.95621, 1.969081, 8.082963], [5.220031, 3.525731, 7.280614], [5.219763, 1.187525, 6.512261], [6.958155, 2.731484, 5.750206], [6.958859, 0.420073, 4.954516], [6.943025, 5.915668, 14.004854], [1.727061, 7.479335, 14.553126], [6.942338, 9.024778, 15.406228], [6.941837, 6.72458, 16.225244], [1.726612, 8.252182, 16.926167], [5.199664, 5.947386, 17.75382], [6.968028, 6.004445, 0.858207], [1.758706, 7.554563, 1.367222], [1.739186, 5.084842, 2.46408], [6.959839, 5.843943, 4.132468], [6.96015, 3.496163, 3.455707], [5.208311, 4.3658, 12.910589], [6.952899, 5.865294, 11.823419], [1.73492, 7.430839, 11.258984], [1.736582, 5.074628, 10.42028], [6.954985, 6.657282, 9.604525], [6.955555, 4.307164, 8.859666], [1.739856, 5.855075, 8.087983], [6.956916, 7.4136, 7.285387], [6.957421, 5.07387, 6.513374], [1.740912, 6.613211, 5.769677], [1.729853, 4.305448, 4.940823]]}, "relaxed_by_dft_angstrom": {"symbols": ["Ni", "Ni", "Ni", "Ni", "Ni", "Ni", "Ni", "Ni", "Ni", "Ni", "Ni", "Ni", "Ni", "Ni", "Ni", "Ni", "Ni", "Ni", "Ni", "Ni", "Ni", "Ni", "Ni", "Ni", "Ni", "Ni", "Ni", "Ni", "Ni", "Ni", "Ni", "Ni", "Ni", "Ni", "Ni", "Ni", "Ni", "Ni", "Ni", "Ni", "Ni", "Ni", "Ni", "Ni", "Ni", "Ni", "Ni", "Ni", "Ni", "Ni", "Ni", "Si", "Ni", "Ni", "Ni", "Ni", "Ni", "Ni", "Ni", "Ni", "Ni", "Ni", "Ni", "Ni", "Ni", "Ni", "Ni", "Ni", "Ni", "Ni", "Ni", "Ni", "Ni", "Ni", "Ni", "Ni", "Ni", "Ni", "Ni", "Ni", "Ni", "Ni", "Ni", "Ni", "Ni", "Ni", "Ni", "Ni"], "cell": [[6.9568, 0.0, 0.0], [0.0, 7.777939, 0.0], [-0.028987, 1.490772, 17.769768]], "positions": [[1.725381, 2.029145, 14.00745], [3.465436, 3.583866, 14.556143], [1.726201, 5.12392, 15.405645], [1.725489, 2.826726, 16.237996], [3.462843, 4.355059, 16.929443], [6.940283, 2.046158, 17.746652], [1.736981, 2.102569, 0.874605], [3.489957, 3.655676, 1.373631], [3.485798, 1.210597, 2.478507], [1.746217, 1.977045, 4.131992], [1.740836, 7.427512, 3.550119], [6.948325, 8.251914, 12.912735], [1.734922, 1.974596, 11.824494], [3.47419, 3.53884, 11.259575], [3.475285, 1.182481, 10.42227], [1.736787, 2.765749, 9.604396], [1.737229, 8.195709, 8.86104], [3.477566, 1.96819, 8.088248], [1.738321, 3.528503, 7.283798], [1.738499, 1.191349, 6.513008], [3.479756, 2.734222, 5.772588], [3.480551, 0.430855, 4.956445], [3.4649, 5.912563, 14.004361], [5.202172, 7.471466, 14.554346], [3.464188, 9.01912, 15.407648], [3.463226, 6.720324, 16.223576], [5.201098, 8.246444, 16.925769], [1.719838, 5.937041, 17.760231], [3.489775, 5.975327, 0.850528], [5.227833, 7.537587, 1.372283], [5.236019, 5.097742, 2.46634], [3.481577, 5.865401, 4.119288], [3.481119, 3.526598, 3.548697], [1.729568, 4.364262, 12.910436], [3.474471, 5.862112, 11.822617], [5.213538, 7.428141, 11.261388], [5.214317, 5.0716, 10.421025], [3.476306, 6.654967, 9.604321], [3.476883, 4.305887, 8.859174], [5.21559, 5.856393, 8.087079], [3.478444, 7.41795, 7.2867], [3.479102, 5.079278, 6.508483], [5.218329, 6.620768, 5.768775], [5.222035, 4.319098, 4.94766], [5.204296, 2.02915, 14.007465], [6.94385, 3.585263, 14.551442], [5.202145, 5.12396, 15.405653], [5.201074, 2.826697, 16.238027], [6.941052, 4.350186, 16.94262], [3.461952, 2.042916, 17.758129], [5.242776, 2.10336, 0.875362], [6.968546, 3.676293, 1.323863], [6.965044, 1.216936, 2.481018], [5.217236, 1.9771, 4.131339], [5.221368, 7.427786, 3.550164], [3.469892, 8.254978, 12.910919], [5.214098, 1.974615, 11.824509], [6.952628, 3.538994, 11.259311], [6.953651, 1.183267, 10.419978], [5.215769, 2.765791, 9.604419], [5.216546, 8.195732, 8.861043], [6.95594, 1.969983, 8.083611], [5.218548, 3.528516, 7.283821], [5.219672, 1.191411, 6.512859], [6.958122, 2.73799, 5.756075], [6.958986, 0.439714, 4.951874], [6.943148, 5.913992, 14.007147], [1.728716, 7.471373, 14.554184], [6.94255, 9.01586, 15.401954], [6.941725, 6.714898, 16.230109], [1.724514, 8.246503, 16.9256], [5.203849, 5.937008, 17.760323], [6.96792, 5.992786, 0.846653], [1.752365, 7.536969, 1.372218], [1.735245, 5.09625, 2.46616], [6.95983, 5.867891, 4.141641], [6.959866, 3.538884, 3.486411], [5.21027, 4.364282, 12.910352], [6.953018, 5.863197, 11.824501], [1.7349, 7.428181, 11.261255], [1.736218, 5.071565, 10.420964], [6.954664, 6.65417, 9.604805], [6.955281, 4.307145, 8.860651], [1.739472, 5.856407, 8.087062], [6.956768, 7.415886, 7.285073], [6.957414, 5.075782, 6.513113], [1.740975, 6.620794, 5.768842], [1.73913, 4.31914, 4.947807]]}}, {"cell": "Σ5(210) tilt boundary with one Si", "site": "in place of one Ni, 0.1 Å from site 1, with like sites only 2.18 Å apart, 10 neighbours at 2.17–2.61 Å and the next at 3.30", "energy_from_the_grain_eV": -0.412, "dft_version": "0.2.0", "k_mesh": [5, 4, 2], "energy_eV": -509171.0793867197, "stress_GPa": [[2.1406, -0.0025, -0.1363], [-0.0025, 3.3424, -0.1587], [-0.1363, -0.1587, -0.2699]], "total_site_moment_bohr_magnetons": 69.29, "start_made_by": "relaxation in the learned potential PET-OMat", "start_angstrom": {"symbols": ["Ni", "Ni", "Ni", "Ni", "Ni", "Ni", "Ni", "Ni", "Ni", "Ni", "Ni", "Ni", "Ni", "Ni", "Ni", "Ni", "Ni", "Ni", "Ni", "Ni", "Ni", "Ni", "Ni", "Ni", "Ni", "Ni", "Ni", "Ni", "Ni", "Ni", "Ni", "Ni", "Ni", "Ni", "Ni", "Ni", "Ni", "Ni", "Ni", "Ni", "Ni", "Ni", "Ni", "Ni", "Ni", "Ni", "Ni", "Ni", "Ni", "Ni", "Ni", "Ni", "Ni", "Ni", "Ni", "Ni", "Ni", "Ni", "Ni", "Ni", "Ni", "Ni", "Ni", "Ni", "Ni", "Ni", "Ni", "Ni", "Ni", "Ni", "Ni", "Ni", "Ni", "Ni", "Ni", "Ni", "Ni", "Ni", "Si", "Ni", "Ni", "Ni", "Ni", "Ni", "Ni", "Ni", "Ni", "Ni"], "cell": [[6.9568, 0.0, 0.0], [0.0, 7.777939, 0.0], [-0.028987, 1.490772, 17.769768]], "positions": [[1.725625, 2.010171, 14.000724], [3.46546, 3.568941, 14.541897], [1.716614, 5.107282, 15.389279], [1.724973, 2.799836, 16.226159], [3.463149, 4.330716, 16.915584], [6.940738, 2.023369, 17.746474], [1.752527, 2.067144, 0.838967], [3.490608, 3.630269, 1.368972], [3.486547, 1.226912, 2.473378], [1.742632, 1.99763, 4.132706], [1.740863, 7.450488, 3.553768], [6.948711, 8.2496, 12.916015], [1.736065, 1.975269, 11.822861], [3.47399, 3.542498, 11.261685], [3.475634, 1.189589, 10.426838], [1.738752, 2.776051, 9.609212], [1.73864, 8.205228, 8.872831], [3.477429, 1.981926, 8.094473], [1.739647, 3.54927, 7.291291], [1.740595, 1.212447, 6.522707], [3.479253, 2.759318, 5.776049], [3.480385, 0.457455, 4.960707], [3.464813, 5.899043, 14.00588], [5.199057, 7.458243, 14.550962], [3.464309, 8.997043, 15.401709], [3.463812, 6.686653, 16.229339], [5.204916, 8.216663, 16.919529], [1.720223, 5.909507, 17.741937], [3.489714, 5.955687, 0.838588], [5.231374, 7.515533, 1.371915], [5.227145, 5.118583, 2.471098], [3.481073, 5.886805, 4.128641], [3.480576, 3.560515, 3.550874], [1.721646, 4.375987, 12.901043], [3.474578, 5.867851, 11.828305], [5.239297, 7.411441, 11.294994], [5.217334, 5.078155, 10.432899], [3.476194, 6.665409, 9.618046], [3.476916, 4.315588, 8.853538], [5.216139, 5.874392, 8.095478], [3.478191, 7.435797, 7.297867], [3.478702, 5.10418, 6.517671], [5.217574, 6.648681, 5.776753], [5.219222, 4.347981, 4.957631], [5.203555, 2.009798, 14.000755], [6.943966, 3.568735, 14.550919], [5.212158, 5.107327, 15.389005], [5.202497, 2.799961, 16.225896], [6.941537, 4.330061, 16.919333], [3.462346, 2.021915, 17.748462], [5.22741, 2.066943, 0.838455], [6.968319, 3.626372, 1.372145], [6.963575, 1.229528, 2.474278], [5.219934, 1.997588, 4.133299], [5.220052, 7.450126, 3.553642], [3.470397, 8.24925, 12.90918], [5.212901, 1.97488, 11.82298], [6.952729, 3.538302, 11.265882], [6.953904, 1.192349, 10.419887], [5.213733, 2.775877, 9.609242], [5.215006, 8.205317, 8.872457], [6.955907, 1.98058, 8.094641], [5.216912, 3.549156, 7.291151], [5.217005, 1.212562, 6.522778], [6.957839, 2.760462, 5.779174], [6.958626, 0.458922, 4.960717], [6.944071, 5.911037, 13.924716], [1.732655, 7.458675, 14.551587], [6.942793, 8.992905, 15.398849], [6.942402, 6.683109, 16.207311], [1.721565, 8.216772, 16.919978], [5.204578, 5.909863, 17.74163], [6.968657, 5.952838, 0.831766], [1.74907, 7.516027, 1.37226], [1.744643, 5.117813, 2.470656], [6.959806, 5.886803, 4.132258], [6.958775, 3.560414, 3.553892], [5.217933, 4.374215, 12.901237], [6.952211, 5.832968, 11.771146], [1.709448, 7.411725, 11.295432], [1.73342, 5.078654, 10.432587], [6.954302, 6.661687, 9.62486], [6.955038, 4.313079, 8.857355], [1.738612, 5.874532, 8.095735], [6.956655, 7.437935, 7.292068], [6.957249, 5.105781, 6.520662], [1.74101, 6.648636, 5.776751], [1.741369, 4.347723, 4.957597]]}, "relaxed_by_dft_angstrom": {"symbols": ["Ni", "Ni", "Ni", "Ni", "Ni", "Ni", "Ni", "Ni", "Ni", "Ni", "Ni", "Ni", "Ni", "Ni", "Ni", "Ni", "Ni", "Ni", "Ni", "Ni", "Ni", "Ni", "Ni", "Ni", "Ni", "Ni", "Ni", "Ni", "Ni", "Ni", "Ni", "Ni", "Ni", "Ni", "Ni", "Ni", "Ni", "Ni", "Ni", "Ni", "Ni", "Ni", "Ni", "Ni", "Ni", "Ni", "Ni", "Ni", "Ni", "Ni", "Ni", "Ni", "Ni", "Ni", "Ni", "Ni", "Ni", "Ni", "Ni", "Ni", "Ni", "Ni", "Ni", "Ni", "Ni", "Ni", "Ni", "Ni", "Ni", "Ni", "Ni", "Ni", "Ni", "Ni", "Ni", "Ni", "Ni", "Ni", "Si", "Ni", "Ni", "Ni", "Ni", "Ni", "Ni", "Ni", "Ni", "Ni"], "cell": [[6.9568, 0.0, 0.0], [0.0, 7.777939, 0.0], [-0.028987, 1.490772, 17.769768]], "positions": [[1.724004, 1.997636, 14.004277], [3.465592, 3.559378, 14.533131], [1.723924, 5.102592, 15.394181], [1.724258, 2.797988, 16.22584], [3.463176, 4.327013, 16.913397], [6.940548, 2.021822, 17.746558], [1.751424, 2.064394, 0.838183], [3.490396, 3.625145, 1.369346], [3.4859, 1.227365, 2.472026], [1.743448, 2.000198, 4.12901], [1.741412, 7.451367, 3.553666], [6.948852, 8.219908, 12.906995], [1.733935, 1.983383, 11.826804], [3.474069, 3.547191, 11.264126], [3.475164, 1.200307, 10.429048], [1.738306, 2.77787, 9.610818], [1.740405, 8.209381, 8.865571], [3.477284, 1.984738, 8.095183], [1.740021, 3.552056, 7.293492], [1.73942, 1.214187, 6.519578], [3.47939, 2.759469, 5.776177], [3.480329, 0.459494, 4.9597], [3.465302, 5.901378, 14.006044], [5.20024, 7.448013, 14.552156], [3.464519, 8.993471, 15.402628], [3.463675, 6.684608, 16.231818], [5.204101, 8.215629, 16.919053], [1.721216, 5.908364, 17.745033], [3.490054, 5.95307, 0.840487], [5.230841, 7.51261, 1.371999], [5.226309, 5.116381, 2.471546], [3.481442, 5.889682, 4.129561], [3.480946, 3.562878, 3.55173], [1.719568, 4.373093, 12.902943], [3.474289, 5.867488, 11.828906], [5.219441, 7.427045, 11.274357], [5.218995, 5.083063, 10.437087], [3.476068, 6.669063, 9.612892], [3.476629, 4.316666, 8.857175], [5.214692, 5.877686, 8.095381], [3.478154, 7.438454, 7.294467], [3.478802, 5.104867, 6.519097], [5.217962, 6.648694, 5.776316], [5.219374, 4.348515, 4.95828], [5.206223, 1.997668, 14.004318], [6.943991, 3.55555, 14.557091], [5.205245, 5.102591, 15.393959], [5.202935, 2.798017, 16.225805], [6.941504, 4.33136, 16.917824], [3.462183, 2.020179, 17.748602], [5.228617, 2.064415, 0.838286], [6.968906, 3.623986, 1.373044], [6.96432, 1.227544, 2.47387], [5.219395, 2.000178, 4.128979], [5.220452, 7.451396, 3.553652], [3.469871, 8.255189, 12.914323], [5.215106, 1.982785, 11.826828], [6.952236, 3.53667, 11.257945], [6.953589, 1.195186, 10.416764], [5.213843, 2.777945, 9.610933], [5.2129, 8.209458, 8.865566], [6.955674, 1.984589, 8.092686], [5.216307, 3.552048, 7.293514], [5.218174, 1.214207, 6.519597], [6.957822, 2.762275, 5.778325], [6.958725, 0.460706, 4.958113], [6.944079, 5.888313, 13.946819], [1.731381, 7.448029, 14.552497], [6.942907, 8.983076, 15.397144], [6.94206, 6.682973, 16.213004], [1.722187, 8.215698, 16.919132], [5.203207, 5.90827, 17.745038], [6.968428, 5.950629, 0.833504], [1.750039, 7.512606, 1.372022], [1.745541, 5.116558, 2.471577], [6.959784, 5.889034, 4.130649], [6.959322, 3.561869, 3.554164], [5.219492, 4.371696, 12.903073], [6.953033, 5.861764, 11.78123], [1.728598, 7.427569, 11.274452], [1.731176, 5.083036, 10.436935], [6.954321, 6.67094, 9.621744], [6.955093, 4.319888, 8.860754], [1.739833, 5.877704, 8.095398], [6.956553, 7.43994, 7.290487], [6.957179, 5.10596, 6.521596], [1.740843, 6.6487, 5.776329], [1.741261, 4.348551, 4.958246]]}}, {"cell": "Σ5(210) tilt boundary with one Si", "site": "interstitial, 11 neighbours at 2.14–2.88 Å and the next at 3.47", "energy_from_the_grain_eV": -0.138, "dft_version": "0.2.0", "k_mesh": [5, 4, 2], "energy_eV": -515016.00656116946, "stress_GPa": [[0.3671, -0.0006, -0.1443], [-0.0006, 1.3077, -0.0585], [-0.1443, -0.0585, -3.4113]], "total_site_moment_bohr_magnetons": 69.34, "start_made_by": "relaxation in the learned potential PET-OMat", "start_angstrom": {"symbols": ["Ni", "Ni", "Ni", "Ni", "Ni", "Ni", "Ni", "Ni", "Ni", "Ni", "Ni", "Ni", "Ni", "Ni", "Ni", "Ni", "Ni", "Ni", "Ni", "Ni", "Ni", "Ni", "Ni", "Ni", "Ni", "Ni", "Ni", "Ni", "Ni", "Ni", "Ni", "Ni", "Ni", "Ni", "Ni", "Ni", "Ni", "Ni", "Ni", "Ni", "Ni", "Ni", "Ni", "Ni", "Ni", "Ni", "Ni", "Ni", "Ni", "Ni", "Ni", "Ni", "Ni", "Ni", "Ni", "Ni", "Ni", "Ni", "Ni", "Ni", "Ni", "Ni", "Ni", "Ni", "Ni", "Ni", "Ni", "Ni", "Ni", "Ni", "Ni", "Ni", "Ni", "Ni", "Ni", "Ni", "Ni", "Ni", "Ni", "Ni", "Ni", "Ni", "Ni", "Ni", "Ni", "Ni", "Ni", "Ni", "Si"], "cell": [[6.9568, 0.0, 0.0], [0.0, 7.777939, 0.0], [-0.028987, 1.490772, 17.769768]], "positions": [[1.735427, 1.937275, 13.996012], [3.459917, 3.491676, 14.566335], [1.736002, 5.026476, 15.479677], [1.734613, 2.740858, 16.244185], [3.488104, 4.27768, 16.936453], [6.949204, 1.988721, 17.771677], [1.760533, 2.039831, 0.842301], [3.508701, 3.592179, 1.374709], [3.49063, 1.222041, 2.4692], [1.751042, 2.00975, 4.098566], [1.74998, 7.456634, 3.545199], [6.937723, 8.178154, 12.895281], [1.744186, 1.957775, 11.810062], [3.468107, 3.512697, 11.208265], [3.470795, 1.204194, 10.355631], [1.745546, 2.761484, 9.564748], [1.746333, 8.215141, 8.796471], [3.485469, 1.992648, 8.040242], [1.74768, 3.553748, 7.260019], [1.748357, 1.224928, 6.474733], [3.485406, 2.768495, 5.74416], [3.483493, 0.470065, 4.93111], [3.393033, 5.822286, 14.038274], [5.213909, 7.460402, 14.785057], [3.462581, 8.958863, 15.440224], [3.45679, 6.639282, 16.278013], [5.211877, 8.191163, 17.019305], [1.733151, 5.873225, 17.783375], [3.501276, 5.92794, 0.873971], [5.239386, 7.506367, 1.412571], [5.234221, 5.100762, 2.474499], [3.49025, 5.895255, 4.106728], [3.486422, 3.574546, 3.54409], [1.739323, 4.2943, 12.900705], [3.37581, 5.834262, 11.767264], [5.222904, 7.48681, 10.986093], [5.223126, 5.065964, 10.404874], [3.463153, 6.662051, 9.534321], [3.500469, 4.314336, 8.819962], [5.2252, 5.877202, 8.064479], [3.483297, 7.443875, 7.239578], [3.491549, 5.106546, 6.486441], [5.227156, 6.649192, 5.757075], [5.228218, 4.354452, 4.936004], [5.213715, 1.941319, 14.003563], [6.969411, 3.49118, 14.567013], [5.213359, 5.040424, 15.40147], [5.212982, 2.741494, 16.232033], [6.936959, 4.277998, 16.9361], [3.473743, 1.988683, 17.771805], [5.23919, 2.035437, 0.841706], [6.970311, 3.592373, 1.374625], [6.978183, 1.222344, 2.469202], [5.229449, 2.012595, 4.091014], [5.228108, 7.459084, 3.567235], [3.499431, 8.17755, 12.895227], [5.222762, 1.956269, 11.797465], [6.976447, 3.513638, 11.208492], [6.976306, 1.204604, 10.355568], [5.223996, 2.768904, 9.575259], [5.225068, 8.232107, 8.739167], [6.965174, 1.992605, 8.040093], [5.225922, 3.550947, 7.255502], [5.226837, 1.229359, 6.449995], [6.969142, 2.768506, 5.744134], [6.972902, 0.470074, 4.930902], [7.037334, 5.820713, 14.040098], [1.736309, 7.422633, 14.59744], [6.96414, 8.958729, 15.440235], [6.96897, 6.639302, 16.278171], [1.733814, 8.177177, 16.956316], [5.211502, 5.873242, 17.753878], [6.976354, 5.928012, 0.874087], [1.760975, 7.493986, 1.38066], [1.755717, 5.099332, 2.475229], [6.968232, 5.895403, 4.10665], [6.970516, 3.574623, 3.54411], [5.218767, 4.18538, 12.899035], [7.06674, 5.836966, 11.769215], [1.743911, 7.450549, 11.170124], [1.743692, 5.040069, 10.310222], [6.984973, 6.661954, 9.534549], [6.948334, 4.314071, 8.819381], [1.746788, 5.870066, 8.03415], [6.969012, 7.443839, 7.239415], [6.961775, 5.106557, 6.486336], [1.748873, 6.650703, 5.744603], [1.749824, 4.355628, 4.940538], [5.217876, 6.452768, 12.880198]]}, "relaxed_by_dft_angstrom": {"symbols": ["Ni", "Ni", "Ni", "Ni", "Ni", "Ni", "Ni", "Ni", "Ni", "Ni", "Ni", "Ni", "Ni", "Ni", "Ni", "Ni", "Ni", "Ni", "Ni", "Ni", "Ni", "Ni", "Ni", "Ni", "Ni", "Ni", "Ni", "Ni", "Ni", "Ni", "Ni", "Ni", "Ni", "Ni", "Ni", "Ni", "Ni", "Ni", "Ni", "Ni", "Ni", "Ni", "Ni", "Ni", "Ni", "Ni", "Ni", "Ni", "Ni", "Ni", "Ni", "Ni", "Ni", "Ni", "Ni", "Ni", "Ni", "Ni", "Ni", "Ni", "Ni", "Ni", "Ni", "Ni", "Ni", "Ni", "Ni", "Ni", "Ni", "Ni", "Ni", "Ni", "Ni", "Ni", "Ni", "Ni", "Ni", "Ni", "Ni", "Ni", "Ni", "Ni", "Ni", "Ni", "Ni", "Ni", "Ni", "Ni", "Si"], "cell": [[6.9568, 0.0, 0.0], [0.0, 7.777939, 0.0], [-0.028987, 1.490772, 17.769768]], "positions": [[1.735523, 1.934302, 13.997662], [3.457322, 3.484884, 14.568201], [1.735808, 5.026654, 15.483843], [1.734151, 2.743685, 16.244711], [3.488672, 4.281638, 16.93345], [6.948757, 1.990371, 17.771259], [1.760387, 2.038174, 0.843248], [3.506922, 3.58996, 1.374564], [3.490097, 1.220518, 2.469337], [1.751334, 2.010617, 4.09909], [1.75064, 7.458148, 3.544629], [6.951503, 8.188021, 12.895121], [1.744358, 1.952738, 11.809822], [3.464878, 3.505741, 11.206825], [3.473012, 1.201123, 10.355921], [1.745574, 2.761965, 9.565634], [1.746445, 8.21786, 8.796386], [3.486864, 1.993737, 8.041738], [1.747793, 3.554262, 7.259878], [1.748535, 1.224383, 6.475799], [3.486441, 2.7687, 5.744081], [3.485231, 0.470995, 4.930592], [3.385201, 5.820905, 14.039125], [5.213633, 7.456112, 14.771696], [3.463962, 8.958136, 15.441425], [3.456291, 6.642503, 16.27646], [5.211566, 8.189826, 17.00975], [1.732659, 5.87547, 17.782567], [3.501448, 5.928301, 0.87386], [5.239303, 7.503245, 1.406332], [5.234278, 5.097242, 2.472863], [3.490117, 5.896745, 4.103974], [3.487491, 3.574133, 3.543873], [1.739888, 4.293616, 12.901355], [3.371707, 5.832425, 11.767867], [5.223121, 7.483217, 11.003097], [5.223185, 5.068652, 10.406364], [3.465718, 6.664775, 9.537157], [3.500497, 4.31774, 8.821382], [5.22523, 5.876752, 8.061309], [3.484848, 7.444906, 7.24096], [3.490548, 5.107248, 6.484376], [5.22744, 6.650927, 5.754116], [5.228431, 4.355878, 4.934482], [5.213828, 1.945468, 14.004948], [6.971609, 3.484323, 14.568387], [5.213366, 5.04545, 15.39721], [5.21245, 2.746557, 16.235825], [6.935705, 4.281832, 16.933113], [3.473109, 1.990287, 17.771435], [5.23886, 2.036745, 0.845386], [6.971847, 3.590012, 1.374446], [6.978646, 1.220854, 2.469223], [5.229759, 2.012853, 4.09262], [5.228869, 7.457742, 3.561549], [3.485012, 8.187848, 12.896081], [5.222717, 1.960761, 11.799239], [6.979457, 3.506241, 11.207411], [6.973778, 1.201309, 10.355797], [5.224133, 2.772985, 9.574492], [5.225015, 8.230641, 8.74766], [6.963917, 1.993674, 8.041572], [5.226121, 3.553721, 7.255586], [5.226985, 1.229546, 6.453195], [6.968564, 2.768718, 5.743999], [6.971655, 0.471016, 4.930467], [7.04499, 5.819165, 14.040331], [1.735925, 7.416662, 14.604523], [6.962367, 8.958069, 15.441297], [6.968482, 6.642414, 16.27661], [1.733398, 8.179936, 16.955629], [5.211053, 5.874347, 17.756797], [6.975674, 5.928307, 0.873882], [1.760783, 7.491389, 1.380053], [1.755797, 5.09649, 2.473967], [6.969067, 5.896806, 4.103955], [6.970841, 3.574215, 3.543858], [5.218054, 4.177803, 12.89963], [7.071293, 5.834173, 11.769053], [1.743942, 7.4419, 11.162659], [1.743914, 5.039836, 10.308429], [6.982552, 6.664885, 9.53719], [6.948479, 4.317572, 8.821044], [1.74689, 5.873315, 8.036213], [6.967705, 7.444904, 7.240897], [6.963099, 5.107245, 6.484301], [1.749076, 6.652603, 5.744366], [1.750078, 4.357428, 4.93922], [5.218503, 6.445454, 12.880423]]}}, {"cell": "clean Σ9(221) tilt boundary", "dft_version": "0.2.0", "k_mesh": [5, 5, 2], "energy_eV": -561138.5082560682, "stress_GPa": [[1.4584, -0.0, 0.0], [-0.0, -0.1694, -0.0], [0.0, -0.0, -0.5328]], "total_site_moment_bohr_magnetons": 76.3, "start_made_by": "relaxation in the learned potential PET-OMat", "start_angstrom": {"symbols": ["Ni", "Ni", "Ni", "Ni", "Ni", "Ni", "Ni", "Ni", "Ni", "Ni", "Ni", "Ni", "Ni", "Ni", "Ni", "Ni", "Ni", "Ni", "Ni", "Ni", "Ni", "Ni", "Ni", "Ni", "Ni", "Ni", "Ni", "Ni", "Ni", "Ni", "Ni", "Ni", "Ni", "Ni", "Ni", "Ni", "Ni", "Ni", "Ni", "Ni", "Ni", "Ni", "Ni", "Ni", "Ni", "Ni", "Ni", "Ni", "Ni", "Ni", "Ni", "Ni", "Ni", "Ni", "Ni", "Ni", "Ni", "Ni", "Ni", "Ni", "Ni", "Ni", "Ni", "Ni", "Ni", "Ni", "Ni", "Ni", "Ni", "Ni", "Ni", "Ni", "Ni", "Ni", "Ni", "Ni", "Ni", "Ni", "Ni", "Ni", "Ni", "Ni", "Ni", "Ni", "Ni", "Ni", "Ni", "Ni", "Ni", "Ni", "Ni", "Ni", "Ni", "Ni", "Ni", "Ni"], "cell": [[7.378801, -0.0, -0.0], [0.0, 7.378801, -0.0], [0.0, 0.0, 19.057389]], "positions": [[3.07473, 4.954453, 14.376013], [4.304531, 1.265053, 15.427289], [3.07473, 3.251976, 15.909833], [4.304531, 5.379614, 16.408877], [3.07473, 7.372618, 17.054974], [4.304531, 2.057032, 17.678856], [3.07473, 4.133414, 18.191449], [4.304531, 6.157367, 18.790021], [0.61513, 0.814702, 0.331964], [1.84493, 2.904012, 0.885254], [0.61513, 4.940148, 1.484586], [1.84493, 6.964101, 2.083158], [0.61513, 1.661682, 2.595752], [1.84493, 3.724896, 3.219634], [0.61513, 5.717901, 3.86573], [1.84493, 0.466738, 4.364774], [1.84493, 6.941376, 13.893469], [3.07473, 1.690213, 13.394425], [1.84493, 3.683218, 12.748328], [3.07473, 5.746432, 12.124446], [1.84493, 0.444014, 11.611853], [3.07473, 2.467966, 11.013281], [1.84493, 4.504102, 10.413949], [3.07473, 6.593412, 9.860659], [1.84493, 1.250748, 9.261327], [3.07473, 3.2747, 8.662755], [1.84493, 5.351082, 8.150161], [3.07473, 0.035496, 7.526279], [1.84493, 2.0285, 6.880183], [3.07473, 4.156139, 6.381139], [1.84493, 6.143061, 5.898594], [3.07473, 2.453661, 4.847318], [5.534331, 4.954453, 14.376013], [6.764131, 1.265053, 15.427289], [5.534331, 3.251976, 15.909833], [6.764131, 5.379614, 16.408877], [5.534331, 7.372618, 17.054974], [6.764131, 2.057032, 17.678856], [5.534331, 4.133414, 18.191449], [6.764131, 6.157367, 18.790021], [3.07473, 0.814702, 0.331964], [4.304531, 2.904012, 0.885254], [3.07473, 4.940148, 1.484586], [4.304531, 6.964101, 2.083158], [3.07473, 1.661682, 2.595752], [4.304531, 3.724896, 3.219634], [3.07473, 5.717901, 3.86573], [4.304531, 0.466738, 4.364774], [4.304531, 6.941376, 13.893469], [5.534331, 1.690213, 13.394425], [4.304531, 3.683218, 12.748328], [5.534331, 5.746432, 12.124446], [4.304531, 0.444014, 11.611853], [5.534331, 2.467966, 11.013281], [4.304531, 4.504102, 10.413949], [5.534331, 6.593412, 9.860659], [4.304531, 1.250748, 9.261327], [5.534331, 3.2747, 8.662755], [4.304531, 5.351082, 8.150161], [5.534331, 0.035496, 7.526279], [4.304531, 2.0285, 6.880183], [5.534331, 4.156139, 6.381139], [4.304531, 6.143061, 5.898594], [5.534331, 2.453661, 4.847318], [0.61513, 4.954453, 14.376013], [1.84493, 1.265053, 15.427289], [0.61513, 3.251976, 15.909833], [1.84493, 5.379614, 16.408877], [0.61513, 7.372618, 17.054974], [1.84493, 2.057032, 17.678856], [0.61513, 4.133414, 18.191449], [1.84493, 6.157367, 18.790021], [5.534331, 0.814702, 0.331964], [6.764131, 2.904012, 0.885254], [5.534331, 4.940148, 1.484586], [6.764131, 6.964101, 2.083158], [5.534331, 1.661682, 2.595752], [6.764131, 3.724896, 3.219634], [5.534331, 5.717901, 3.86573], [6.764131, 0.466738, 4.364774], [6.764131, 6.941376, 13.893469], [0.61513, 1.690213, 13.394425], [6.764131, 3.683218, 12.748328], [0.61513, 5.746432, 12.124446], [6.764131, 0.444014, 11.611853], [0.61513, 2.467966, 11.013281], [6.764131, 4.504102, 10.413949], [0.61513, 6.593412, 9.860659], [6.764131, 1.250748, 9.261327], [0.61513, 3.2747, 8.662755], [6.764131, 5.351082, 8.150161], [0.61513, 0.035496, 7.526279], [6.764131, 2.0285, 6.880183], [0.61513, 4.156139, 6.381139], [6.764131, 6.143061, 5.898594], [0.61513, 2.453661, 4.847318]]}, "relaxed_by_dft_angstrom": {"symbols": ["Ni", "Ni", "Ni", "Ni", "Ni", "Ni", "Ni", "Ni", "Ni", "Ni", "Ni", "Ni", "Ni", "Ni", "Ni", "Ni", "Ni", "Ni", "Ni", "Ni", "Ni", "Ni", "Ni", "Ni", "Ni", "Ni", "Ni", "Ni", "Ni", "Ni", "Ni", "Ni", "Ni", "Ni", "Ni", "Ni", "Ni", "Ni", "Ni", "Ni", "Ni", "Ni", "Ni", "Ni", "Ni", "Ni", "Ni", "Ni", "Ni", "Ni", "Ni", "Ni", "Ni", "Ni", "Ni", "Ni", "Ni", "Ni", "Ni", "Ni", "Ni", "Ni", "Ni", "Ni", "Ni", "Ni", "Ni", "Ni", "Ni", "Ni", "Ni", "Ni", "Ni", "Ni", "Ni", "Ni", "Ni", "Ni", "Ni", "Ni", "Ni", "Ni", "Ni", "Ni", "Ni", "Ni", "Ni", "Ni", "Ni", "Ni", "Ni", "Ni", "Ni", "Ni", "Ni", "Ni"], "cell": [[7.378801, 0.0, 0.0], [0.0, 7.378801, 0.0], [0.0, 0.0, 19.057389]], "positions": [[3.07473, 4.957067, 14.374823], [4.304531, 1.267666, 15.428479], [3.07473, 3.258985, 15.918489], [4.304531, 5.375549, 16.419784], [3.07473, 7.376169, 17.06123], [4.304531, 2.056796, 17.678115], [3.07473, 4.130511, 18.196071], [4.304531, 6.160526, 18.795124], [0.61513, 0.817953, 0.330651], [1.84493, 2.90076, 0.886568], [0.61513, 4.936989, 1.479484], [1.84493, 6.967003, 2.078536], [0.61513, 1.661918, 2.596492], [1.84493, 3.721346, 3.213377], [0.61513, 5.721965, 3.854824], [1.84493, 0.459728, 4.356119], [1.84493, 6.948386, 13.884813], [3.07473, 1.686149, 13.383518], [1.84493, 3.686769, 12.742072], [3.07473, 5.746197, 12.125187], [1.84493, 0.441111, 11.607231], [3.07473, 2.471125, 11.008178], [1.84493, 4.507354, 10.415262], [3.07473, 6.590161, 9.859345], [1.84493, 1.247589, 9.266429], [3.07473, 3.277603, 8.667377], [1.84493, 5.351318, 8.149421], [3.07473, 0.031945, 7.532536], [1.84493, 2.032565, 6.891089], [3.07473, 4.149129, 6.389794], [1.84493, 6.140448, 5.899784], [3.07473, 2.451047, 4.846129], [5.534331, 4.957067, 14.374823], [6.764131, 1.267666, 15.428479], [5.534331, 3.258985, 15.918489], [6.764131, 5.375549, 16.419784], [5.534331, 7.376169, 17.06123], [6.764131, 2.056796, 17.678115], [5.534331, 4.130511, 18.196071], [6.764131, 6.160526, 18.795124], [3.07473, 0.817953, 0.330651], [4.304531, 2.90076, 0.886568], [3.07473, 4.936989, 1.479484], [4.304531, 6.967003, 2.078536], [3.07473, 1.661918, 2.596492], [4.304531, 3.721346, 3.213377], [3.07473, 5.721965, 3.854824], [4.304531, 0.459728, 4.356119], [4.304531, 6.948386, 13.884813], [5.534331, 1.686149, 13.383518], [4.304531, 3.686769, 12.742072], [5.534331, 5.746197, 12.125187], [4.304531, 0.441111, 11.607231], [5.534331, 2.471125, 11.008178], [4.304531, 4.507354, 10.415262], [5.534331, 6.590161, 9.859345], [4.304531, 1.247589, 9.266429], [5.534331, 3.277603, 8.667377], [4.304531, 5.351318, 8.149421], [5.534331, 0.031945, 7.532536], [4.304531, 2.032565, 6.891089], [5.534331, 4.149129, 6.389794], [4.304531, 6.140448, 5.899784], [5.534331, 2.451047, 4.846129], [0.61513, 4.957067, 14.374823], [1.84493, 1.267666, 15.428479], [0.61513, 3.258985, 15.918489], [1.84493, 5.375549, 16.419784], [0.61513, 7.376169, 17.06123], [1.84493, 2.056796, 17.678115], [0.61513, 4.130511, 18.196071], [1.84493, 6.160526, 18.795124], [5.534331, 0.817953, 0.330651], [6.764131, 2.90076, 0.886568], [5.534331, 4.936989, 1.479484], [6.764131, 6.967003, 2.078536], [5.534331, 1.661918, 2.596492], [6.764131, 3.721346, 3.213377], [5.534331, 5.721965, 3.854824], [6.764131, 0.459728, 4.356119], [6.764131, 6.948386, 13.884813], [0.61513, 1.686149, 13.383518], [6.764131, 3.686769, 12.742072], [0.61513, 5.746197, 12.125187], [6.764131, 0.441111, 11.607231], [0.61513, 2.471125, 11.008178], [6.764131, 4.507354, 10.415262], [0.61513, 6.590161, 9.859345], [6.764131, 1.247589, 9.266429], [0.61513, 3.277603, 8.667377], [6.764131, 5.351318, 8.149421], [0.61513, 0.031945, 7.532536], [6.764131, 2.032565, 6.891089], [0.61513, 4.149129, 6.389794], [6.764131, 6.140448, 5.899784], [0.61513, 2.451047, 4.846129]]}}, {"cell": "Σ9(221) tilt boundary with one Si", "site": "in place of one Ni, 0.0 Å from site 1, with like sites only 2.46 Å apart, 10 neighbours at 2.25–2.46 Å and the next at 3.40", "energy_from_the_grain_eV": -0.32, "dft_version": "0.2.0", "k_mesh": [5, 5, 2], "energy_eV": -555934.0255974149, "stress_GPa": [[1.3526, -0.0, -0.0], [-0.0, -0.1676, 0.1501], [-0.0, 0.1501, -0.0695]], "total_site_moment_bohr_magnetons": 73.85, "start_made_by": "relaxation in the learned potential PET-OMat", "start_angstrom": {"symbols": ["Ni", "Ni", "Ni", "Ni", "Ni", "Ni", "Ni", "Ni", "Ni", "Ni", "Ni", "Ni", "Ni", "Ni", "Ni", "Ni", "Ni", "Ni", "Ni", "Ni", "Ni", "Ni", "Ni", "Ni", "Ni", "Ni", "Ni", "Ni", "Ni", "Ni", "Ni", "Ni", "Ni", "Ni", "Ni", "Ni", "Ni", "Ni", "Ni", "Ni", "Ni", "Ni", "Ni", "Ni", "Ni", "Ni", "Ni", "Ni", "Ni", "Ni", "Ni", "Ni", "Ni", "Ni", "Ni", "Ni", "Ni", "Ni", "Ni", "Ni", "Ni", "Ni", "Ni", "Si", "Ni", "Ni", "Ni", "Ni", "Ni", "Ni", "Ni", "Ni", "Ni", "Ni", "Ni", "Ni", "Ni", "Ni", "Ni", "Ni", "Ni", "Ni", "Ni", "Ni", "Ni", "Ni", "Ni", "Ni", "Ni", "Ni", "Ni", "Ni", "Ni", "Ni", "Ni", "Ni"], "cell": [[7.378801, 0.0, 0.0], [0.0, 7.378801, 0.0], [0.0, 0.0, 19.057389]], "positions": [[3.076989, 4.952892, 14.377505], [4.306185, 1.275071, 15.434572], [3.075575, 3.26587, 15.929762], [4.306037, 5.388019, 16.424597], [3.075603, 7.38775, 17.07327], [4.305341, 2.070543, 17.690733], [3.076523, 4.145137, 18.204389], [4.306911, 6.174829, 18.806146], [0.615317, 0.834609, 0.342234], [1.845874, 2.920449, 0.892454], [0.613896, 4.954962, 1.489139], [1.845874, 6.985971, 2.091796], [0.622087, 1.682936, 2.604336], [1.845874, 3.742462, 3.214597], [0.622007, 5.741211, 3.858704], [1.845874, 0.480732, 4.378158], [1.845874, 6.945106, 13.889677], [3.075615, 1.680092, 13.385308], [1.845874, 3.680923, 12.744975], [3.077052, 5.739281, 12.12698], [1.845874, 0.432215, 11.607228], [3.075894, 2.463726, 11.008633], [1.845874, 4.499731, 10.419712], [3.078646, 6.582313, 9.860732], [1.845874, 1.238924, 9.268535], [3.07636, 3.265126, 8.666311], [1.845874, 5.346109, 8.160445], [3.076558, 0.022673, 7.537847], [1.845874, 2.018144, 6.888382], [3.06712, 4.151627, 6.412317], [1.845874, 6.139388, 5.904838], [3.073148, 2.481936, 4.845724], [5.535275, 4.951749, 14.377352], [6.764364, 1.275071, 15.434572], [5.535275, 3.267938, 15.935354], [6.764513, 5.388019, 16.424597], [5.535275, 7.389117, 17.072698], [6.765209, 2.070543, 17.690733], [5.535275, 4.144746, 18.212884], [6.763639, 6.174829, 18.806146], [3.076431, 0.834609, 0.342234], [4.306597, 2.92068, 0.906877], [3.077853, 4.954962, 1.489139], [4.303506, 6.989143, 2.090823], [3.069662, 1.682936, 2.604336], [4.321484, 3.743074, 3.2684], [3.069742, 5.741211, 3.858704], [4.299349, 0.486637, 4.388831], [4.306085, 6.947103, 13.890116], [5.535275, 1.681925, 13.383013], [4.305774, 3.681176, 12.740509], [5.535275, 5.739555, 12.125536], [4.306273, 0.435466, 11.608679], [5.535275, 2.466044, 11.000528], [4.307671, 4.496449, 10.408629], [5.535275, 6.580668, 9.86003], [4.307851, 1.242335, 9.263673], [5.535275, 3.266508, 8.629181], [4.312552, 5.335196, 8.144105], [5.535275, 0.013523, 7.544416], [4.308793, 2.008133, 6.8529], [5.535275, 4.115481, 6.272245], [4.30301, 6.137517, 5.905199], [5.535275, 2.399216, 4.836727], [0.614759, 4.952892, 14.377505], [1.845874, 1.272109, 15.433401], [0.616174, 3.26587, 15.929762], [1.845874, 5.388479, 16.421693], [0.616145, 7.38775, 17.07327], [1.845874, 2.068764, 17.686019], [0.615226, 4.145137, 18.204389], [1.845874, 6.173659, 18.805939], [5.535275, 0.833927, 0.340889], [6.763952, 2.92068, 0.906877], [5.535275, 4.954789, 1.503186], [6.767044, 6.989143, 2.090823], [5.535275, 1.682592, 2.621263], [6.749066, 3.743074, 3.2684], [5.535275, 5.77557, 3.858668], [6.771201, 0.486637, 4.388831], [6.764465, 6.947103, 13.890116], [0.616134, 1.680092, 13.385308], [6.764775, 3.681176, 12.740509], [0.614697, 5.739281, 12.12698], [6.764277, 0.435466, 11.608679], [0.615855, 2.463726, 11.008633], [6.762878, 4.496449, 10.408629], [0.613103, 6.582313, 9.860732], [6.762699, 1.242335, 9.263673], [0.615388, 3.265126, 8.666311], [6.757998, 5.335196, 8.144105], [0.61519, 0.022673, 7.537847], [6.761757, 2.008133, 6.8529], [0.624628, 4.151627, 6.412317], [6.767539, 6.137517, 5.905199], [0.618601, 2.481936, 4.845724]]}, "relaxed_by_dft_angstrom": {"symbols": ["Ni", "Ni", "Ni", "Ni", "Ni", "Ni", "Ni", "Ni", "Ni", "Ni", "Ni", "Ni", "Ni", "Ni", "Ni", "Ni", "Ni", "Ni", "Ni", "Ni", "Ni", "Ni", "Ni", "Ni", "Ni", "Ni", "Ni", "Ni", "Ni", "Ni", "Ni", "Ni", "Ni", "Ni", "Ni", "Ni", "Ni", "Ni", "Ni", "Ni", "Ni", "Ni", "Ni", "Ni", "Ni", "Ni", "Ni", "Ni", "Ni", "Ni", "Ni", "Ni", "Ni", "Ni", "Ni", "Ni", "Ni", "Ni", "Ni", "Ni", "Ni", "Ni", "Ni", "Si", "Ni", "Ni", "Ni", "Ni", "Ni", "Ni", "Ni", "Ni", "Ni", "Ni", "Ni", "Ni", "Ni", "Ni", "Ni", "Ni", "Ni", "Ni", "Ni", "Ni", "Ni", "Ni", "Ni", "Ni", "Ni", "Ni", "Ni", "Ni", "Ni", "Ni", "Ni", "Ni"], "cell": [[7.378801, 0.0, 0.0], [0.0, 7.378801, 0.0], [0.0, 0.0, 19.057389]], "positions": [[3.076546, 4.953105, 14.376749], [4.30596, 1.276313, 15.433958], [3.075641, 3.266974, 15.929727], [4.305462, 5.388892, 16.423498], [3.075164, 7.388891, 17.073451], [4.305338, 2.071718, 17.690377], [3.076618, 4.146572, 18.204379], [4.306613, 6.175676, 18.804406], [0.613956, 0.83557, 0.342151], [1.845874, 2.92312, 0.892518], [0.613168, 4.955201, 1.490676], [1.845874, 6.986949, 2.093328], [0.624308, 1.68345, 2.602747], [1.845874, 3.743004, 3.214669], [0.625316, 5.7427, 3.858533], [1.845874, 0.47615, 4.376339], [1.845874, 6.945992, 13.890266], [3.075546, 1.68029, 13.385278], [1.845874, 3.681303, 12.744371], [3.076082, 5.740281, 12.126694], [1.845874, 0.433068, 11.608254], [3.076058, 2.463638, 11.008237], [1.845874, 4.500016, 10.417643], [3.077401, 6.583657, 9.859452], [1.845874, 1.241729, 9.267649], [3.077535, 3.268369, 8.665582], [1.845874, 5.344105, 8.155067], [3.076313, 0.022575, 7.537566], [1.845874, 2.016159, 6.888716], [3.068343, 4.148511, 6.404256], [1.845874, 6.139627, 5.904641], [3.073184, 2.469987, 4.844616], [5.535275, 4.952068, 14.377665], [6.764589, 1.276313, 15.433958], [5.535275, 3.268102, 15.935389], [6.765087, 5.388892, 16.423498], [5.535275, 7.390515, 17.072336], [6.765211, 2.071718, 17.690377], [5.535275, 4.14741, 18.210703], [6.763936, 6.175676, 18.804406], [3.077793, 0.83557, 0.342151], [4.308758, 2.920608, 0.905744], [3.078581, 4.955201, 1.490676], [4.305467, 6.985318, 2.088867], [3.067441, 1.68345, 2.602747], [4.317003, 3.741811, 3.265254], [3.066433, 5.7427, 3.858533], [4.298952, 0.481501, 4.384527], [4.305752, 6.946473, 13.890823], [5.535275, 1.680498, 13.381699], [4.305661, 3.681196, 12.740981], [5.535275, 5.740424, 12.126553], [4.306109, 0.435401, 11.608555], [5.535275, 2.465431, 11.000057], [4.307645, 4.497378, 10.412826], [5.535275, 6.580576, 9.860547], [4.308421, 1.24271, 9.261081], [5.535275, 3.268984, 8.636492], [4.308109, 5.336336, 8.148941], [5.535275, 0.012869, 7.542888], [4.304381, 2.009219, 6.857565], [5.535275, 4.1254, 6.303598], [4.303934, 6.135725, 5.903571], [5.535275, 2.409394, 4.846319], [0.615203, 4.953105, 14.376749], [1.845874, 1.274043, 15.434342], [0.616108, 3.266974, 15.929727], [1.845874, 5.390042, 16.420126], [0.616585, 7.388891, 17.073451], [1.845874, 2.070466, 17.687239], [0.615131, 4.146572, 18.204379], [1.845874, 6.173754, 18.809162], [5.535275, 0.833932, 0.339392], [6.761792, 2.920608, 0.905744], [5.535275, 4.950586, 1.498924], [6.765083, 6.985318, 2.088867], [5.535275, 1.679478, 2.620977], [6.753547, 3.741811, 3.265254], [5.535275, 5.766254, 3.857775], [6.771598, 0.481501, 4.384527], [6.764798, 6.946473, 13.890823], [0.616203, 1.68029, 13.385278], [6.764889, 3.681196, 12.740981], [0.615666, 5.740281, 12.126694], [6.764441, 0.435401, 11.608555], [0.61569, 2.463638, 11.008237], [6.762905, 4.497378, 10.412826], [0.614348, 6.583657, 9.859452], [6.762129, 1.24271, 9.261081], [0.614214, 3.268369, 8.665582], [6.76244, 5.336336, 8.148941], [0.615436, 0.022575, 7.537566], [6.766169, 2.009219, 6.857565], [0.623406, 4.148511, 6.404256], [6.766616, 6.135725, 5.903571], [0.618565, 2.469987, 4.844616]]}}, {"cell": "Σ9(221) tilt boundary with one Si", "site": "in place of one Ni, 0.1 Å from site 2, with like sites only 2.46 Å apart, 10 neighbours at 2.25–2.51 Å and the next at 3.12", "energy_from_the_grain_eV": -0.099, "dft_version": "0.2.0", "k_mesh": [5, 5, 2], "energy_eV": -555933.806654709, "stress_GPa": [[1.4139, -0.0, -0.0], [-0.0, -0.0225, -0.3259], [-0.0, -0.3259, -0.5993]], "total_site_moment_bohr_magnetons": 73.96, "start_made_by": "relaxation in the learned potential PET-OMat", "start_angstrom": {"symbols": ["Ni", "Ni", "Ni", "Ni", "Ni", "Ni", "Ni", "Ni", "Ni", "Ni", "Ni", "Ni", "Ni", "Ni", "Ni", "Ni", "Ni", "Ni", "Ni", "Ni", "Ni", "Ni", "Ni", "Ni", "Ni", "Ni", "Ni", "Ni", "Ni", "Ni", "Ni", "Ni", "Ni", "Ni", "Ni", "Ni", "Ni", "Ni", "Ni", "Ni", "Ni", "Ni", "Ni", "Ni", "Ni", "Ni", "Ni", "Ni", "Ni", "Ni", "Ni", "Ni", "Ni", "Ni", "Ni", "Ni", "Ni", "Ni", "Ni", "Ni", "Ni", "Ni", "Ni", "Ni", "Ni", "Ni", "Si", "Ni", "Ni", "Ni", "Ni", "Ni", "Ni", "Ni", "Ni", "Ni", "Ni", "Ni", "Ni", "Ni", "Ni", "Ni", "Ni", "Ni", "Ni", "Ni", "Ni", "Ni", "Ni", "Ni", "Ni", "Ni", "Ni", "Ni", "Ni", "Ni"], "cell": [[7.378801, 0.0, 0.0], [0.0, 7.378801, 0.0], [0.0, 0.0, 19.057389]], "positions": [[3.085483, 4.935468, 14.356614], [4.305475, 1.32858, 15.419519], [3.053776, 3.306085, 15.949096], [4.305475, 5.418084, 16.404383], [3.076366, 7.423255, 17.049779], [4.305475, 2.08761, 17.683274], [3.08294, 4.170385, 18.210332], [4.305475, 6.199648, 18.785941], [0.616074, 0.844722, 0.337972], [1.844895, 2.931947, 0.896567], [0.616074, 4.973706, 1.491236], [1.846103, 6.99776, 2.083616], [0.616074, 1.686062, 2.603607], [1.846262, 3.747512, 3.218501], [0.616074, 5.748836, 3.851735], [1.845934, 0.476233, 4.374062], [1.833919, 6.914213, 13.939735], [3.074156, 1.646424, 13.367636], [1.852561, 3.652195, 12.726026], [3.075639, 5.731225, 12.134896], [1.846513, 0.404356, 11.614334], [3.076252, 2.440618, 10.999777], [1.844828, 4.48924, 10.423137], [3.075795, 6.56985, 9.863334], [1.845861, 1.222885, 9.263902], [3.075301, 3.258356, 8.671207], [1.845713, 5.336911, 8.157326], [3.075935, 0.01367, 7.530462], [1.845504, 2.014116, 6.88674], [3.075166, 4.140468, 6.406617], [1.84551, 6.126732, 5.898326], [3.075982, 2.470688, 4.84653], [5.525467, 4.935468, 14.356614], [6.782034, 1.339155, 15.414713], [5.557174, 3.306085, 15.949096], [6.76053, 5.415815, 16.406512], [5.534584, 7.423255, 17.049779], [6.765446, 2.086838, 17.698029], [5.52801, 4.170385, 18.210332], [6.764519, 6.200162, 18.79153], [3.079575, 0.843982, 0.340538], [4.305475, 2.926824, 0.893853], [3.075003, 4.969392, 1.478806], [4.305475, 6.995164, 2.084158], [3.075642, 1.685827, 2.604792], [4.305475, 3.747568, 3.216041], [3.075828, 5.749574, 3.848213], [4.305475, 0.475915, 4.374093], [4.305475, 6.940658, 13.921565], [5.536793, 1.646424, 13.367636], [4.305475, 3.651307, 12.736653], [5.53531, 5.731225, 12.134896], [4.305475, 0.41259, 11.608542], [5.534697, 2.440618, 10.999777], [4.305475, 4.487694, 10.421687], [5.535154, 6.56985, 9.863334], [4.305475, 1.224444, 9.261675], [5.535648, 3.258356, 8.671207], [4.305475, 5.33681, 8.155336], [5.535014, 0.01367, 7.530462], [4.305475, 2.015655, 6.886713], [5.535783, 4.140468, 6.406617], [4.305475, 6.125542, 5.896947], [5.534968, 2.470688, 4.84653], [0.616074, 4.820802, 14.417697], [1.828915, 1.339155, 15.414713], [0.616074, 3.268686, 16.041466], [1.850419, 5.415815, 16.406512], [0.616074, 7.409208, 17.049849], [1.845504, 2.086838, 17.698029], [0.616074, 4.173534, 18.198527], [1.84643, 6.200162, 18.79153], [5.531374, 0.843982, 0.340538], [6.766055, 2.931947, 0.896567], [5.535947, 4.969392, 1.478806], [6.764846, 6.99776, 2.083616], [5.535307, 1.685827, 2.604792], [6.764688, 3.747512, 3.218501], [5.535122, 5.749574, 3.848213], [6.765015, 0.476233, 4.374062], [6.77703, 6.914213, 13.939735], [0.616074, 1.635746, 13.340655], [6.758389, 3.652195, 12.726026], [0.616074, 5.716176, 12.161263], [6.764437, 0.404356, 11.614334], [0.616074, 2.441505, 10.998105], [6.766122, 4.48924, 10.423137], [0.616074, 6.566774, 9.87205], [6.765088, 1.222885, 9.263902], [0.616074, 3.258051, 8.671056], [6.765237, 5.336911, 8.157326], [0.616074, 0.012015, 7.535758], [6.765445, 2.014116, 6.88674], [0.616074, 4.140492, 6.406645], [6.765439, 6.126732, 5.898326], [0.616074, 2.470453, 4.846396]]}, "relaxed_by_dft_angstrom": {"symbols": ["Ni", "Ni", "Ni", "Ni", "Ni", "Ni", "Ni", "Ni", "Ni", "Ni", "Ni", "Ni", "Ni", "Ni", "Ni", "Ni", "Ni", "Ni", "Ni", "Ni", "Ni", "Ni", "Ni", "Ni", "Ni", "Ni", "Ni", "Ni", "Ni", "Ni", "Ni", "Ni", "Ni", "Ni", "Ni", "Ni", "Ni", "Ni", "Ni", "Ni", "Ni", "Ni", "Ni", "Ni", "Ni", "Ni", "Ni", "Ni", "Ni", "Ni", "Ni", "Ni", "Ni", "Ni", "Ni", "Ni", "Ni", "Ni", "Ni", "Ni", "Ni", "Ni", "Ni", "Ni", "Ni", "Ni", "Si", "Ni", "Ni", "Ni", "Ni", "Ni", "Ni", "Ni", "Ni", "Ni", "Ni", "Ni", "Ni", "Ni", "Ni", "Ni", "Ni", "Ni", "Ni", "Ni", "Ni", "Ni", "Ni", "Ni", "Ni", "Ni", "Ni", "Ni", "Ni", "Ni"], "cell": [[7.378801, 0.0, 0.0], [0.0, 7.378801, 0.0], [0.0, 0.0, 19.057389]], "positions": [[3.083471, 4.937219, 14.359323], [4.305475, 1.314364, 15.426653], [3.064417, 3.302471, 15.944773], [4.305475, 5.420881, 16.402981], [3.07597, 7.421678, 17.057944], [4.305475, 2.082975, 17.682603], [3.084422, 4.171685, 18.208868], [4.305475, 6.198319, 18.788062], [0.616074, 0.846048, 0.337127], [1.84419, 2.93239, 0.895283], [0.616074, 4.974759, 1.494034], [1.846006, 6.997578, 2.083683], [0.616074, 1.686249, 2.601811], [1.846186, 3.74677, 3.219907], [0.616074, 5.747472, 3.851249], [1.845876, 0.476973, 4.370872], [1.838349, 6.921196, 13.928369], [3.076804, 1.647666, 13.371858], [1.851035, 3.654016, 12.730088], [3.074306, 5.728917, 12.131738], [1.84632, 0.408186, 11.61511], [3.076738, 2.442327, 11.003741], [1.844822, 4.48666, 10.422341], [3.075963, 6.568984, 9.863236], [1.845625, 1.223715, 9.266447], [3.075244, 3.257336, 8.669784], [1.84584, 5.33476, 8.156516], [3.075729, 0.013683, 7.533931], [1.8454, 2.013643, 6.886487], [3.075143, 4.14146, 6.402279], [1.8456, 6.130048, 5.898995], [3.076105, 2.468403, 4.846719], [5.527478, 4.937219, 14.359323], [6.781347, 1.326973, 15.422891], [5.546532, 3.302471, 15.944773], [6.759365, 5.416705, 16.406584], [5.534979, 7.421678, 17.057944], [6.766883, 2.092846, 17.697173], [5.526528, 4.171685, 18.208868], [6.765581, 6.199186, 18.792963], [3.079855, 0.843349, 0.340081], [4.305475, 2.927412, 0.891274], [3.074089, 4.967971, 1.480819], [4.305475, 6.993837, 2.084639], [3.07511, 1.686887, 2.60213], [4.305475, 3.747033, 3.216436], [3.07621, 5.749035, 3.85043], [4.305475, 0.476584, 4.370616], [4.305475, 6.933738, 13.915688], [5.534145, 1.647666, 13.371858], [4.305475, 3.652459, 12.739276], [5.536644, 5.728917, 12.131738], [4.305475, 0.413385, 11.611008], [5.534212, 2.442327, 11.003741], [4.305475, 4.485451, 10.420909], [5.534986, 6.568984, 9.863236], [4.305475, 1.224866, 9.263876], [5.535705, 3.257336, 8.669784], [4.305475, 5.334378, 8.15454], [5.53522, 0.013683, 7.533931], [4.305475, 2.015253, 6.88666], [5.535806, 4.14146, 6.402279], [4.305475, 6.12967, 5.898824], [5.534844, 2.468403, 4.846719], [0.616074, 4.847155, 14.412293], [1.829602, 1.326973, 15.422891], [0.616074, 3.264953, 16.013614], [1.851585, 5.416705, 16.406584], [0.616074, 7.406401, 17.053236], [1.844067, 2.092846, 17.697173], [0.616074, 4.175336, 18.201062], [1.845368, 6.199186, 18.792963], [5.531094, 0.843349, 0.340081], [6.766759, 2.93239, 0.895283], [5.536861, 4.967971, 1.480819], [6.764944, 6.997578, 2.083683], [5.535839, 1.686887, 2.60213], [6.764763, 3.74677, 3.219907], [5.534739, 5.749035, 3.85043], [6.765073, 0.476973, 4.370872], [6.772601, 6.921196, 13.928369], [0.616074, 1.638482, 13.349654], [6.759915, 3.654016, 12.730088], [0.616074, 5.717422, 12.155223], [6.76463, 0.408186, 11.61511], [0.616074, 2.443229, 11.002455], [6.766127, 4.48666, 10.422341], [0.616074, 6.564597, 9.871652], [6.765324, 1.223715, 9.266447], [0.616074, 3.256977, 8.669693], [6.76511, 5.33476, 8.156516], [0.616074, 0.011856, 7.53828], [6.76555, 2.013643, 6.886487], [0.616074, 4.141638, 6.40296], [6.76535, 6.130048, 5.898995], [0.616074, 2.468923, 4.84665]]}}, {"cell": "Σ9(221) tilt boundary with one Si", "site": "in place of one Ni, 0.0 Å from site 4, with like sites only 2.46 Å apart, 11 neighbours at 2.38–2.47 Å and the next at 3.43", "energy_from_the_grain_eV": -0.097, "dft_version": "0.2.0", "k_mesh": [5, 5, 2], "energy_eV": -555933.8047013513, "stress_GPa": [[1.438, -0.0, -0.0], [-0.0, 0.025, 0.0716], [-0.0, 0.0716, -0.5344]], "total_site_moment_bohr_magnetons": 73.96, "start_made_by": "relaxation in the learned potential PET-OMat", "start_angstrom": {"symbols": ["Ni", "Ni", "Ni", "Ni", "Ni", "Ni", "Ni", "Ni", "Ni", "Ni", "Ni", "Ni", "Ni", "Ni", "Ni", "Ni", "Ni", "Ni", "Ni", "Ni", "Ni", "Ni", "Ni", "Ni", "Ni", "Ni", "Ni", "Ni", "Ni", "Ni", "Ni", "Ni", "Ni", "Ni", "Ni", "Ni", "Ni", "Ni", "Ni", "Ni", "Ni", "Ni", "Ni", "Ni", "Ni", "Ni", "Ni", "Ni", "Ni", "Ni", "Ni", "Ni", "Ni", "Ni", "Ni", "Ni", "Ni", "Ni", "Ni", "Si", "Ni", "Ni", "Ni", "Ni", "Ni", "Ni", "Ni", "Ni", "Ni", "Ni", "Ni", "Ni", "Ni", "Ni", "Ni", "Ni", "Ni", "Ni", "Ni", "Ni", "Ni", "Ni", "Ni", "Ni", "Ni", "Ni", "Ni", "Ni", "Ni", "Ni", "Ni", "Ni", "Ni", "Ni", "Ni", "Ni"], "cell": [[7.378801, 0.0, 0.0], [0.0, 7.378801, 0.0], [0.0, 0.0, 19.057389]], "positions": [[3.075172, 4.950051, 14.376581], [4.305844, 1.276149, 15.431123], [3.075342, 3.26499, 15.928573], [4.305248, 5.386359, 16.419319], [3.075835, 7.385647, 17.065417], [4.3051, 2.065062, 17.68298], [3.075316, 4.142784, 18.199323], [4.305369, 6.171143, 18.797627], [0.616509, 0.827679, 0.337033], [1.845874, 2.91424, 0.890187], [0.616794, 4.950869, 1.484064], [1.845874, 6.978567, 2.089613], [0.618084, 1.677469, 2.598749], [1.845874, 3.739045, 3.217974], [0.614012, 5.73647, 3.870035], [1.845874, 0.474955, 4.369819], [1.845874, 6.943852, 13.897628], [3.075632, 1.679071, 13.386696], [1.845874, 3.679361, 12.744854], [3.076626, 5.739974, 12.131912], [1.845874, 0.437445, 11.616122], [3.075366, 2.466851, 11.014425], [1.845874, 4.498114, 10.416427], [3.068897, 6.583391, 9.874508], [1.845874, 1.245635, 9.275086], [3.075215, 3.263466, 8.66154], [1.845874, 5.343203, 8.157182], [3.078433, 0.025395, 7.55491], [1.845874, 2.023556, 6.888613], [3.078881, 4.164216, 6.392363], [1.845874, 6.151594, 5.912495], [3.075998, 2.469347, 4.849735], [5.535275, 4.951238, 14.377366], [6.764706, 1.276149, 15.431123], [5.535275, 3.265787, 15.927702], [6.765302, 5.386359, 16.419319], [5.535275, 7.38507, 17.063515], [6.76545, 2.065062, 17.68298], [5.535275, 4.141756, 18.197889], [6.765181, 6.171143, 18.797627], [3.075239, 0.827679, 0.337033], [4.304604, 2.913804, 0.887537], [3.074955, 4.950869, 1.484064], [4.305885, 6.976517, 2.082345], [3.073665, 1.677469, 2.598749], [4.304169, 3.737453, 3.213533], [3.077737, 5.73647, 3.870035], [4.303625, 0.477435, 4.341998], [4.304875, 6.944666, 13.896489], [5.535275, 1.67737, 13.382979], [4.306388, 3.678798, 12.746568], [5.535275, 5.738803, 12.137476], [4.306656, 0.43468, 11.61193], [5.535275, 2.46567, 11.008391], [4.305418, 4.49954, 10.418771], [5.535275, 6.584921, 9.85956], [4.3109, 1.238004, 9.265782], [5.535275, 3.278034, 8.663918], [4.308178, 5.351296, 8.158947], [5.535275, 0.028667, 7.575079], [4.321099, 1.993949, 6.883217], [5.535275, 4.147538, 6.389182], [4.330679, 6.184211, 5.926835], [5.535275, 2.469294, 4.833561], [0.616577, 4.950051, 14.376581], [1.845874, 1.275285, 15.432616], [0.616407, 3.26499, 15.928573], [1.845874, 5.387072, 16.419101], [0.615913, 7.385647, 17.065417], [1.845874, 2.065258, 17.684712], [0.616433, 4.142784, 18.199323], [1.845874, 6.172037, 18.799209], [5.535275, 0.827482, 0.332207], [6.765946, 2.913804, 0.887537], [5.535275, 4.949007, 1.480486], [6.764665, 6.976517, 2.082345], [5.535275, 1.676788, 2.590061], [6.766381, 3.737453, 3.213533], [5.535275, 5.733414, 3.865024], [6.766925, 0.477435, 4.341998], [6.765674, 6.944666, 13.896489], [0.616117, 1.679071, 13.386696], [6.764162, 3.678798, 12.746568], [0.615123, 5.739974, 12.131912], [6.763894, 0.43468, 11.61193], [0.616382, 2.466851, 11.014425], [6.765132, 4.49954, 10.418771], [0.622852, 6.583391, 9.874508], [6.75965, 1.238004, 9.265782], [0.616534, 3.263466, 8.66154], [6.762372, 5.351296, 8.158947], [0.613316, 0.025395, 7.55491], [6.749451, 1.993949, 6.883217], [0.612867, 4.164216, 6.392363], [6.73987, 6.184211, 5.926835], [0.61575, 2.469347, 4.849735]]}, "relaxed_by_dft_angstrom": {"symbols": ["Ni", "Ni", "Ni", "Ni", "Ni", "Ni", "Ni", "Ni", "Ni", "Ni", "Ni", "Ni", "Ni", "Ni", "Ni", "Ni", "Ni", "Ni", "Ni", "Ni", "Ni", "Ni", "Ni", "Ni", "Ni", "Ni", "Ni", "Ni", "Ni", "Ni", "Ni", "Ni", "Ni", "Ni", "Ni", "Ni", "Ni", "Ni", "Ni", "Ni", "Ni", "Ni", "Ni", "Ni", "Ni", "Ni", "Ni", "Ni", "Ni", "Ni", "Ni", "Ni", "Ni", "Ni", "Ni", "Ni", "Ni", "Ni", "Ni", "Si", "Ni", "Ni", "Ni", "Ni", "Ni", "Ni", "Ni", "Ni", "Ni", "Ni", "Ni", "Ni", "Ni", "Ni", "Ni", "Ni", "Ni", "Ni", "Ni", "Ni", "Ni", "Ni", "Ni", "Ni", "Ni", "Ni", "Ni", "Ni", "Ni", "Ni", "Ni", "Ni", "Ni", "Ni", "Ni", "Ni"], "cell": [[7.378801, 0.0, 0.0], [0.0, 7.378801, 0.0], [0.0, 0.0, 19.057389]], "positions": [[3.074248, 4.95648, 14.377809], [4.305569, 1.274103, 15.430929], [3.075261, 3.264186, 15.924553], [4.305546, 5.383439, 16.421948], [3.076031, 7.384562, 17.065335], [4.304796, 2.064861, 17.682624], [3.075184, 4.140799, 18.200461], [4.305163, 6.17047, 18.798104], [0.616788, 0.826737, 0.337212], [1.845874, 2.912789, 0.891497], [0.616604, 4.949401, 1.485742], [1.845874, 6.97687, 2.08986], [0.619131, 1.673547, 2.602124], [1.845874, 3.736999, 3.21954], [0.612763, 5.735202, 3.867132], [1.845874, 0.471628, 4.377172], [1.845874, 6.947277, 13.892333], [3.075453, 1.682591, 13.386219], [1.845874, 3.683253, 12.744224], [3.077879, 5.742882, 12.129426], [1.845874, 0.43951, 11.611374], [3.073967, 2.469496, 11.015444], [1.845874, 4.500658, 10.414982], [3.068075, 6.582809, 9.871798], [1.845874, 1.247213, 9.269248], [3.073169, 3.264131, 8.665675], [1.845874, 5.347765, 8.154258], [3.082556, 0.028042, 7.547615], [1.845874, 2.027639, 6.892321], [3.075537, 4.161729, 6.395135], [1.845874, 6.141721, 5.913503], [3.074687, 2.466405, 4.851705], [5.535275, 4.955661, 14.378869], [6.76498, 1.274103, 15.430929], [5.535275, 3.264564, 15.92545], [6.765004, 5.383439, 16.421948], [5.535275, 7.384412, 17.06439], [6.765753, 2.064861, 17.682624], [5.535275, 4.139842, 18.199055], [6.765386, 6.17047, 18.798104], [3.074961, 0.826737, 0.337212], [4.304714, 2.911534, 0.889842], [3.075145, 4.949401, 1.485742], [4.306326, 6.975313, 2.0826], [3.072617, 1.673547, 2.602124], [4.304408, 3.734504, 3.21579], [3.078986, 5.735202, 3.867132], [4.304692, 0.476388, 4.345756], [4.305526, 6.947614, 13.890118], [5.535275, 1.681543, 13.383752], [4.306388, 3.683442, 12.748894], [5.535275, 5.740174, 12.136959], [4.307504, 0.438512, 11.61021], [5.535275, 2.466747, 11.01112], [4.30691, 4.498832, 10.418534], [5.535275, 6.58515, 9.859226], [4.30885, 1.238132, 9.267928], [5.535275, 3.281513, 8.66851], [4.305804, 5.350255, 8.158082], [5.535275, 0.033142, 7.56197], [4.320508, 2.007507, 6.889618], [5.535275, 4.147641, 6.384194], [4.330997, 6.172587, 5.920706], [5.535275, 2.465331, 4.837255], [0.617501, 4.95648, 14.377809], [1.845874, 1.273666, 15.432421], [0.616488, 3.264186, 15.924553], [1.845874, 5.384452, 16.421137], [0.615718, 7.384562, 17.065335], [1.845874, 2.064646, 17.683906], [0.616564, 4.140799, 18.200461], [1.845874, 6.170627, 18.799013], [5.535275, 0.826505, 0.332856], [6.765836, 2.911534, 0.889842], [5.535275, 4.94704, 1.480298], [6.764223, 6.975313, 2.0826], [5.535275, 1.674996, 2.592697], [6.766141, 3.734504, 3.21579], [5.535275, 5.729574, 3.864238], [6.765858, 0.476388, 4.345756], [6.765024, 6.947614, 13.890118], [0.616296, 1.682591, 13.386219], [6.764161, 3.683442, 12.748894], [0.61387, 5.742882, 12.129426], [6.763046, 0.438512, 11.61021], [0.617781, 2.469496, 11.015444], [6.763639, 4.498832, 10.418534], [0.623674, 6.582809, 9.871798], [6.7617, 1.238132, 9.267928], [0.61858, 3.264131, 8.665675], [6.764746, 5.350255, 8.158082], [0.609193, 0.028042, 7.547615], [6.750041, 2.007507, 6.889618], [0.616212, 4.161729, 6.395135], [6.739553, 6.172587, 5.920706], [0.617061, 2.466405, 4.851705]]}}, {"cell": "clean Σ5(100) twist boundary", "dft_version": "0.2.0", "k_mesh": [4, 4, 2], "energy_eV": -584519.1276178955, "stress_GPa": [[1.8382, 0.0, -0.0], [0.0, 1.8382, -0.0], [-0.0, -0.0, 0.2944]], "total_site_moment_bohr_magnetons": 81.76, "start_made_by": "relaxation in the learned potential PET-OMat", "start_angstrom": {"symbols": ["Ni", "Ni", "Ni", "Ni", "Ni", "Ni", "Ni", "Ni", "Ni", "Ni", "Ni", "Ni", "Ni", "Ni", "Ni", "Ni", "Ni", "Ni", "Ni", "Ni", "Ni", "Ni", "Ni", "Ni", "Ni", "Ni", "Ni", "Ni", "Ni", "Ni", "Ni", "Ni", "Ni", "Ni", "Ni", "Ni", "Ni", "Ni", "Ni", "Ni", "Ni", "Ni", "Ni", "Ni", "Ni", "Ni", "Ni", "Ni", "Ni", "Ni", "Ni", "Ni", "Ni", "Ni", "Ni", "Ni", "Ni", "Ni", "Ni", "Ni", "Ni", "Ni", "Ni", "Ni", "Ni", "Ni", "Ni", "Ni", "Ni", "Ni", "Ni", "Ni", "Ni", "Ni", "Ni", "Ni", "Ni", "Ni", "Ni", "Ni", "Ni", "Ni", "Ni", "Ni", "Ni", "Ni", "Ni", "Ni", "Ni", "Ni", "Ni", "Ni", "Ni", "Ni", "Ni", "Ni", "Ni", "Ni", "Ni", "Ni"], "cell": [[7.378801, -2.4596, 0.0], [2.4596, 7.378801, 0.0], [0.0, 0.0, 17.910358]], "positions": [[7.440753, 2.481685, 14.490384], [2.401467, 2.464454, 14.490384], [2.470125, 4.872627, 14.490384], [4.92111, 2.47307, 14.270208], [7.372094, 0.073512, 14.490384], [8.627154, 3.716359, 16.165516], [3.704799, 3.686226, 16.165516], [6.13742, 1.259913, 16.165516], [1.215066, 1.22978, 16.165516], [8.61051, 1.243269, 16.227133], [7.38071, -2.446131, 0.010575], [7.368825, 0.003515, 0.010575], [7.370756, 2.484954, 0.010575], [2.471463, 2.461185, 0.010575], [2.473394, 4.942624, 0.010575], [1.215066, 1.22978, 1.765991], [8.61051, 1.243269, 1.704374], [8.627154, 3.716359, 1.765991], [3.704799, 3.686226, 1.765991], [6.13742, 1.259913, 1.765991], [2.401467, 2.464454, 3.441123], [2.470125, 4.872627, 3.441123], [7.38071, -2.446131, 3.661299], [7.372094, 0.073512, 3.441123], [7.440753, 2.481685, 3.441123], [2.750388, 5.713415, 12.396301], [7.091832, -0.767276, 12.396301], [6.599965, 2.761948, 12.396301], [8.61051, 1.243269, 12.616478], [3.242254, 2.184191, 12.396301], [6.909568, 1.00253, 10.72117], [1.472448, 2.001927, 10.72117], [8.369771, 2.944212, 10.72117], [2.932652, 3.943609, 10.72117], [7.38071, -2.446131, 10.659552], [8.61051, 1.243269, 8.965753], [3.184296, 2.223574, 8.965753], [2.711005, 5.655456, 8.965753], [7.131214, -0.709317, 8.965753], [6.657924, 2.722565, 8.965753], [2.932652, 3.943609, 7.210337], [4.92111, 2.47307, 7.271954], [6.909568, 1.00253, 7.210337], [1.472448, 2.001927, 7.210337], [8.369771, 2.944212, 7.210337], [7.091832, -0.767276, 5.535205], [6.599965, 2.761948, 5.535205], [8.61051, 1.243269, 5.315029], [3.242254, 2.184191, 5.535205], [2.750388, 5.713415, 5.535205], [2.521552, 0.022085, 14.490384], [7.320667, 4.924054, 14.490384], [4.929725, -0.046574, 14.490384], [7.38071, -2.446131, 14.270208], [4.912494, 4.992713, 14.490384], [3.707953, 1.256759, 16.165516], [6.164399, -1.232974, 16.165516], [3.67782, 6.179113, 16.165516], [6.134266, 3.68938, 16.165516], [3.69131, -1.216331, 16.227133], [4.92111, 2.47307, 0.010575], [4.909225, 4.922716, 0.010575], [2.451556, 0.025354, 0.010575], [7.390664, 4.920785, 0.010575], [4.932995, 0.023423, 0.010575], [6.134266, 3.68938, 1.765991], [3.69131, -1.216331, 1.704374], [3.707953, 1.256759, 1.765991], [6.164399, -1.232974, 1.765991], [3.67782, 6.179113, 1.765991], [7.320667, 4.924054, 3.441123], [4.929725, -0.046574, 3.441123], [4.92111, 2.47307, 3.661299], [4.912494, 4.992713, 3.441123], [2.521552, 0.022085, 3.441123], [5.209988, 0.794214, 12.396301], [4.632232, 4.151925, 12.396301], [1.680764, 0.302347, 12.396301], [3.69131, -1.216331, 12.616478], [8.161455, 4.643792, 12.396301], [4.449968, 5.921731, 10.72117], [6.391649, 4.461528, 10.72117], [3.450571, 0.484611, 10.72117], [5.392252, -0.975592, 10.72117], [4.92111, 2.47307, 10.659552], [3.69131, -1.216331, 8.965753], [8.103496, 4.683174, 8.965753], [5.170605, 0.736255, 8.965753], [4.671614, 4.209884, 8.965753], [1.738723, 0.262965, 8.965753], [5.392252, -0.975592, 7.210337], [7.38071, -2.446131, 7.271954], [4.449968, 5.921731, 7.210337], [6.391649, 4.461528, 7.210337], [3.450571, 0.484611, 7.210337], [4.632232, 4.151925, 5.535205], [1.680764, 0.302347, 5.535205], [3.69131, -1.216331, 5.315029], [8.161455, 4.643792, 5.535205], [5.209988, 0.794214, 5.535205]]}, "relaxed_by_dft_angstrom": {"symbols": ["Ni", "Ni", "Ni", "Ni", "Ni", "Ni", "Ni", "Ni", "Ni", "Ni", "Ni", "Ni", "Ni", "Ni", "Ni", "Ni", "Ni", "Ni", "Ni", "Ni", "Ni", "Ni", "Ni", "Ni", "Ni", "Ni", "Ni", "Ni", "Ni", "Ni", "Ni", "Ni", "Ni", "Ni", "Ni", "Ni", "Ni", "Ni", "Ni", "Ni", "Ni", "Ni", "Ni", "Ni", "Ni", "Ni", "Ni", "Ni", "Ni", "Ni", "Ni", "Ni", "Ni", "Ni", "Ni", "Ni", "Ni", "Ni", "Ni", "Ni", "Ni", "Ni", "Ni", "Ni", "Ni", "Ni", "Ni", "Ni", "Ni", "Ni", "Ni", "Ni", "Ni", "Ni", "Ni", "Ni", "Ni", "Ni", "Ni", "Ni", "Ni", "Ni", "Ni", "Ni", "Ni", "Ni", "Ni", "Ni", "Ni", "Ni", "Ni", "Ni", "Ni", "Ni", "Ni", "Ni", "Ni", "Ni", "Ni", "Ni"], "cell": [[7.378801, -2.4596, 0.0], [2.4596, 7.378801, 0.0], [0.0, 0.0, 17.910358]], "positions": [[7.438631, 2.476388, 14.48722], [2.403589, 2.469751, 14.48722], [2.464828, 4.874749, 14.48722], [4.92111, 2.47307, 14.270593], [7.377391, 0.07139, 14.48722], [8.626785, 3.713868, 16.164908], [3.702307, 3.686595, 16.164908], [6.139912, 1.259544, 16.164908], [1.215434, 1.232271, 16.164908], [8.61051, 1.24327, 16.226609], [7.38071, -2.446131, 0.010574], [7.368129, 0.004478, 0.010574], [7.371718, 2.485651, 0.010574], [2.470501, 2.460488, 0.010574], [2.474091, 4.941661, 0.010574], [1.215434, 1.232271, 1.766598], [8.61051, 1.24327, 1.704898], [8.626785, 3.713868, 1.766598], [3.702307, 3.686595, 1.766598], [6.139912, 1.259544, 1.766598], [2.403589, 2.469751, 3.444287], [2.464828, 4.874749, 3.444287], [7.38071, -2.446131, 3.660914], [7.377391, 0.07139, 3.444287], [7.438631, 2.476388, 3.444287], [2.744877, 5.714895, 12.399466], [7.097343, -0.768756, 12.399466], [6.598485, 2.756437, 12.399466], [8.61051, 1.24327, 12.616093], [3.243735, 2.189702, 12.399466], [6.907353, 1.003731, 10.721777], [1.471248, 1.999712, 10.721777], [8.370971, 2.946427, 10.721777], [2.934866, 3.942408, 10.721777], [7.38071, -2.446131, 10.660077], [8.61051, 1.24327, 8.965753], [3.184647, 2.222439, 8.965753], [2.71214, 5.655807, 8.965753], [7.13008, -0.709668, 8.965753], [6.657572, 2.7237, 8.965753], [2.934866, 3.942408, 7.209729], [4.92111, 2.47307, 7.27143], [6.907353, 1.003731, 7.209729], [1.471248, 1.999712, 7.209729], [8.370971, 2.946427, 7.209729], [7.097343, -0.768756, 5.532041], [6.598485, 2.756437, 5.532041], [8.61051, 1.24327, 5.315414], [3.243735, 2.189702, 5.532041], [2.744877, 5.714895, 5.532041], [2.51943, 0.016788, 14.48722], [7.322789, 4.929351, 14.48722], [4.924429, -0.044452, 14.48722], [7.38071, -2.446131, 14.270593], [4.917791, 4.990591, 14.48722], [3.707585, 1.254267, 16.164908], [6.161908, -1.232606, 16.164908], [3.680312, 6.178745, 16.164908], [6.134635, 3.691872, 16.164908], [3.69131, -1.216331, 16.226609], [4.92111, 2.47307, 0.010574], [4.908528, 4.923678, 0.010574], [2.452518, 0.026051, 0.010574], [7.389702, 4.920088, 0.010574], [4.933691, 0.022461, 0.010574], [6.134635, 3.691872, 1.766598], [3.69131, -1.216331, 1.704898], [3.707585, 1.254267, 1.766598], [6.161908, -1.232606, 1.766598], [3.680312, 6.178745, 1.766598], [7.322789, 4.929351, 3.444287], [4.924429, -0.044452, 3.444287], [4.92111, 2.47307, 3.660914], [4.917791, 4.990591, 3.444287], [2.51943, 0.016788, 3.444287], [5.204477, 0.795695, 12.399466], [4.637742, 4.150444, 12.399466], [1.679284, 0.296837, 12.399466], [3.69131, -1.216331, 12.616093], [8.162935, 4.649302, 12.399466], [4.447753, 5.922931, 10.721777], [6.390448, 4.459313, 10.721777], [3.451771, 0.486826, 10.721777], [5.394467, -0.976792, 10.721777], [4.92111, 2.47307, 10.660077], [3.69131, -1.216331, 8.965753], [8.103848, 4.68204, 8.965753], [5.17174, 0.736607, 8.965753], [4.670479, 4.209532, 8.965753], [1.738372, 0.264099, 8.965753], [5.394467, -0.976792, 7.209729], [7.38071, -2.446131, 7.27143], [4.447753, 5.922931, 7.209729], [6.390448, 4.459313, 7.209729], [3.451771, 0.486826, 7.209729], [4.637742, 4.150444, 5.532041], [1.679284, 0.296837, 5.532041], [3.69131, -1.216331, 5.315414], [8.162935, 4.649302, 5.532041], [5.204477, 0.795695, 5.532041]]}}, {"cell": "Σ5(100) twist boundary with one Si", "site": "in place of one Ni, 0.1 Å from site 1, with like sites only 2.27 Å apart, 10 neighbours at 2.23–2.53 Å and the next at 3.31", "energy_from_the_grain_eV": -0.305, "dft_version": "0.2.0", "k_mesh": [4, 4, 2], "energy_eV": -579314.6322198859, "stress_GPa": [[1.9042, -0.0434, 0.2657], [-0.0434, 1.9888, -0.0303], [0.2657, -0.0303, 0.3988]], "total_site_moment_bohr_magnetons": 78.89, "start_made_by": "relaxation in the learned potential PET-OMat", "start_angstrom": {"symbols": ["Ni", "Ni", "Ni", "Ni", "Ni", "Ni", "Ni", "Ni", "Ni", "Ni", "Ni", "Ni", "Ni", "Ni", "Ni", "Ni", "Ni", "Ni", "Ni", "Ni", "Ni", "Ni", "Ni", "Ni", "Ni", "Ni", "Si", "Ni", "Ni", "Ni", "Ni", "Ni", "Ni", "Ni", "Ni", "Ni", "Ni", "Ni", "Ni", "Ni", "Ni", "Ni", "Ni", "Ni", "Ni", "Ni", "Ni", "Ni", "Ni", "Ni", "Ni", "Ni", "Ni", "Ni", "Ni", "Ni", "Ni", "Ni", "Ni", "Ni", "Ni", "Ni", "Ni", "Ni", "Ni", "Ni", "Ni", "Ni", "Ni", "Ni", "Ni", "Ni", "Ni", "Ni", "Ni", "Ni", "Ni", "Ni", "Ni", "Ni", "Ni", "Ni", "Ni", "Ni", "Ni", "Ni", "Ni", "Ni", "Ni", "Ni", "Ni", "Ni", "Ni", "Ni", "Ni", "Ni", "Ni", "Ni", "Ni", "Ni"], "cell": [[7.378801, -2.4596, 0.0], [2.4596, 7.378801, 0.0], [0.0, 0.0, 17.910358]], "positions": [[7.389118, 2.448562, 14.506827], [2.357132, 2.44566, 14.476278], [2.404698, 4.8707, 14.493936], [4.89614, 2.4731, 14.288246], [7.280011, 0.044734, 14.388285], [8.573739, 3.702622, 16.163973], [3.646454, 3.676737, 16.164299], [6.09066, 1.240832, 16.169661], [1.151071, 1.230613, 16.162019], [8.552989, 1.216771, 16.214946], [7.325159, -2.453854, 0.011798], [7.31711, -0.008616, 0.013459], [7.32446, 2.470581, 0.011375], [2.41672, 2.452445, 0.013589], [2.417954, 4.925902, 0.012075], [1.167057, 1.225217, 1.771495], [8.563578, 1.226887, 1.712152], [8.578955, 3.705536, 1.770603], [3.652716, 3.674195, 1.776936], [6.092105, 1.249368, 1.765014], [2.358967, 2.449843, 3.467367], [2.413538, 4.872752, 3.444644], [7.357578, -2.444527, 3.664158], [7.322086, 0.069435, 3.457239], [7.394722, 2.459724, 3.435185], [2.803936, 5.720893, 12.424511], [7.177125, -0.765271, 12.325695], [6.656388, 2.80236, 12.405565], [8.62527, 1.233189, 12.610982], [3.311171, 2.201699, 12.415882], [6.968351, 1.026148, 10.715724], [1.531629, 2.021563, 10.718166], [8.427138, 2.97197, 10.733269], [2.988209, 3.957771, 10.732788], [7.438903, -2.429847, 10.659636], [8.668641, 1.265396, 8.969], [3.250417, 2.237763, 8.969801], [2.764755, 5.667217, 8.970969], [7.182288, -0.691456, 8.958624], [6.711204, 2.749014, 8.969377], [2.985326, 3.961751, 7.21311], [4.9726, 2.48539, 7.274959], [6.954845, 1.02393, 7.218383], [1.525468, 2.018898, 7.222696], [8.422693, 2.966189, 7.209947], [7.155096, -0.758653, 5.555879], [6.642856, 2.780069, 5.540847], [8.632827, 1.258244, 5.323221], [3.285408, 2.215318, 5.536807], [2.802286, 5.726826, 5.519378], [2.458997, -0.008429, 14.525183], [7.26544, 4.904171, 14.474604], [4.824024, -0.047768, 14.526288], [7.350586, -2.434276, 14.267608], [4.85492, 4.987285, 14.489042], [3.648763, 1.249632, 16.180721], [6.108756, -1.242233, 16.156799], [3.622661, 6.167079, 16.179273], [6.083805, 3.677308, 16.171473], [3.636102, -1.242459, 16.243287], [4.868963, 2.46253, 0.015708], [4.854517, 4.906979, 0.017654], [2.400395, 0.017098, 0.015533], [7.342232, 4.90642, 0.015098], [4.884522, 0.008155, 0.013506], [6.088886, 3.683948, 1.770506], [3.645069, -1.232181, 1.707206], [3.659002, 1.246324, 1.769556], [6.113375, -1.242612, 1.7771], [3.629463, 6.167204, 1.761933], [7.280188, 4.912319, 3.465198], [4.870189, -0.045598, 3.442658], [4.897835, 2.474649, 3.662902], [4.865262, 4.987867, 3.451693], [2.473945, -0.00265, 3.431664], [5.340016, 0.788577, 12.471637], [4.699633, 4.162508, 12.388876], [1.697645, 0.345963, 12.427589], [3.708665, -1.196556, 12.625772], [8.227236, 4.704214, 12.411238], [4.499341, 5.948215, 10.7313], [6.448185, 4.486397, 10.724755], [3.512095, 0.504207, 10.751409], [5.454814, -0.945656, 10.738063], [4.982163, 2.47248, 10.678034], [3.739421, -1.192775, 8.971546], [8.15692, 4.704402, 8.972132], [5.221566, 0.753424, 8.970736], [4.722539, 4.223672, 8.978759], [1.796892, 0.282762, 8.971603], [5.440407, -0.958059, 7.213453], [7.432969, -2.437001, 7.278624], [4.496069, 5.93986, 7.217657], [6.440262, 4.478599, 7.221798], [3.503525, 0.505253, 7.207001], [4.69477, 4.161557, 5.549586], [1.724454, 0.320579, 5.538097], [3.714483, -1.203248, 5.323031], [8.205008, 4.672896, 5.536048], [5.262191, 0.807216, 5.516047]]}, "relaxed_by_dft_angstrom": {"symbols": ["Ni", "Ni", "Ni", "Ni", "Ni", "Ni", "Ni", "Ni", "Ni", "Ni", "Ni", "Ni", "Ni", "Ni", "Ni", "Ni", "Ni", "Ni", "Ni", "Ni", "Ni", "Ni", "Ni", "Ni", "Ni", "Ni", "Si", "Ni", "Ni", "Ni", "Ni", "Ni", "Ni", "Ni", "Ni", "Ni", "Ni", "Ni", "Ni", "Ni", "Ni", "Ni", "Ni", "Ni", "Ni", "Ni", "Ni", "Ni", "Ni", "Ni", "Ni", "Ni", "Ni", "Ni", "Ni", "Ni", "Ni", "Ni", "Ni", "Ni", "Ni", "Ni", "Ni", "Ni", "Ni", "Ni", "Ni", "Ni", "Ni", "Ni", "Ni", "Ni", "Ni", "Ni", "Ni", "Ni", "Ni", "Ni", "Ni", "Ni", "Ni", "Ni", "Ni", "Ni", "Ni", "Ni", "Ni", "Ni", "Ni", "Ni", "Ni", "Ni", "Ni", "Ni", "Ni", "Ni", "Ni", "Ni", "Ni", "Ni"], "cell": [[7.378801, -2.4596, 0.0], [2.4596, 7.378801, 0.0], [0.0, 0.0, 17.910358]], "positions": [[7.383507, 2.462281, 14.510215], [2.3524, 2.445232, 14.477658], [2.396932, 4.874018, 14.495018], [4.891173, 2.473767, 14.289084], [7.2737, 0.055143, 14.397905], [8.572215, 3.706008, 16.165301], [3.642101, 3.67952, 16.163886], [6.083439, 1.250132, 16.173293], [1.146959, 1.232294, 16.163768], [8.548052, 1.219896, 16.215684], [7.319187, -2.453743, 0.012733], [7.313015, -0.007575, 0.013349], [7.319642, 2.473315, 0.012062], [2.41133, 2.454428, 0.014731], [2.414873, 4.926866, 0.011562], [1.161231, 1.224292, 1.773533], [8.557566, 1.224644, 1.711865], [8.573494, 3.705032, 1.770123], [3.647238, 3.674005, 1.777843], [6.086209, 1.249751, 1.763541], [2.352796, 2.446241, 3.471482], [2.404978, 4.871241, 3.445172], [7.353392, -2.447283, 3.663796], [7.312672, 0.068926, 3.457256], [7.38792, 2.456193, 3.4317], [2.81309, 5.719794, 12.427453], [7.182523, -0.778588, 12.334487], [6.65942, 2.795188, 12.402344], [8.62664, 1.234271, 12.611814], [3.310439, 2.202627, 12.418504], [6.970789, 1.024511, 10.713122], [1.536531, 2.023087, 10.718504], [8.429014, 2.968153, 10.726553], [2.992871, 3.958467, 10.731387], [7.445315, -2.43668, 10.66094], [8.674801, 1.263854, 8.969162], [3.2566, 2.238639, 8.96683], [2.768713, 5.664846, 8.967786], [7.18675, -0.691597, 8.961533], [6.714462, 2.747924, 8.966657], [2.988833, 3.962441, 7.211394], [4.980052, 2.483968, 7.274084], [6.961568, 1.023671, 7.217243], [1.529174, 2.018975, 7.226272], [8.427156, 2.967598, 7.209408], [7.16347, -0.758901, 5.555735], [6.652109, 2.784236, 5.542338], [8.637419, 1.258265, 5.324227], [3.29171, 2.217632, 5.53668], [2.810222, 5.728007, 5.516342], [2.458209, -0.004893, 14.52892], [7.258476, 4.910721, 14.475735], [4.820854, -0.04099, 14.528416], [7.348607, -2.420624, 14.258151], [4.845814, 4.991625, 14.487337], [3.642368, 1.249633, 16.185713], [6.102853, -1.238505, 16.159731], [3.617618, 6.171295, 16.178297], [6.080477, 3.682526, 16.171197], [3.629564, -1.240376, 16.245397], [4.862208, 2.464003, 0.016005], [4.850125, 4.907718, 0.018844], [2.394685, 0.018015, 0.017349], [7.337192, 4.908124, 0.015884], [4.880604, 0.008341, 0.015206], [6.083562, 3.683659, 1.772335], [3.638689, -1.234561, 1.708497], [3.653109, 1.245872, 1.768732], [6.107965, -1.243124, 1.778743], [3.623348, 6.167308, 1.762101], [7.272721, 4.907888, 3.470519], [4.861827, -0.046443, 3.442689], [4.893577, 2.473247, 3.662248], [4.855285, 4.987969, 3.452694], [2.468342, -0.005435, 3.429885], [5.344371, 0.784232, 12.469838], [4.707694, 4.16032, 12.385951], [1.721462, 0.330858, 12.416947], [3.722753, -1.201256, 12.62183], [8.221455, 4.680809, 12.411549], [4.505951, 5.944791, 10.726623], [6.450921, 4.483241, 10.719362], [3.518062, 0.503457, 10.749261], [5.458316, -0.954396, 10.735057], [4.985372, 2.470205, 10.674963], [3.742995, -1.193811, 8.967621], [8.162092, 4.702332, 8.971636], [5.224798, 0.75315, 8.971764], [4.725178, 4.224637, 8.974587], [1.802534, 0.280426, 8.972954], [5.44678, -0.955888, 7.215753], [7.439696, -2.436072, 7.280531], [4.50171, 5.94168, 7.214774], [6.445848, 4.47939, 7.222815], [3.508841, 0.50724, 7.206418], [4.702891, 4.160846, 5.550552], [1.73148, 0.324761, 5.539351], [3.71923, -1.201502, 5.324805], [8.211694, 4.677049, 5.53675], [5.27282, 0.807333, 5.512081]]}}, {"cell": "Σ5(100) twist boundary with one Si", "site": "in place of one Ni, 0.0 Å from site 3, with like sites only 2.43 Å apart, 12 neighbours at 2.38–2.55 Å and the next at 3.45", "energy_from_the_grain_eV": -0.033, "dft_version": "0.2.0", "k_mesh": [4, 4, 2], "energy_eV": -579314.3599456856, "stress_GPa": [[1.945, 0.0103, -0.0112], [0.0103, 1.9324, 0.0865], [-0.0112, 0.0865, 0.4318]], "total_site_moment_bohr_magnetons": 78.87, "start_made_by": "relaxation in the learned potential PET-OMat", "start_angstrom": {"symbols": ["Ni", "Ni", "Ni", "Ni", "Ni", "Ni", "Ni", "Ni", "Ni", "Ni", "Ni", "Ni", "Ni", "Ni", "Ni", "Ni", "Ni", "Ni", "Ni", "Ni", "Ni", "Ni", "Ni", "Ni", "Ni", "Ni", "Ni", "Ni", "Ni", "Ni", "Ni", "Ni", "Ni", "Ni", "Ni", "Ni", "Ni", "Ni", "Ni", "Ni", "Ni", "Ni", "Ni", "Ni", "Ni", "Ni", "Ni", "Ni", "Ni", "Ni", "Ni", "Ni", "Ni", "Ni", "Ni", "Ni", "Ni", "Ni", "Ni", "Ni", "Ni", "Ni", "Ni", "Ni", "Ni", "Ni", "Ni", "Ni", "Ni", "Ni", "Ni", "Ni", "Ni", "Ni", "Ni", "Ni", "Ni", "Ni", "Ni", "Ni", "Ni", "Ni", "Si", "Ni", "Ni", "Ni", "Ni", "Ni", "Ni", "Ni", "Ni", "Ni", "Ni", "Ni", "Ni", "Ni", "Ni", "Ni", "Ni", "Ni"], "cell": [[7.378801, -2.4596, 0.0], [2.4596, 7.378801, 0.0], [0.0, 0.0, 17.910358]], "positions": [[7.434457, 2.468764, 14.493566], [2.399613, 2.458406, 14.483341], [2.461771, 4.868479, 14.486715], [4.915069, 2.469507, 14.271198], [7.375353, 0.066253, 14.490473], [8.624195, 3.708237, 16.168632], [3.698315, 3.680422, 16.166718], [6.137288, 1.254151, 16.16818], [1.213527, 1.226448, 16.169351], [8.609569, 1.236103, 16.228481], [7.378568, -2.450834, 0.015], [7.366303, -0.000148, 0.014947], [7.370515, 2.48086, 0.013657], [2.46906, 2.455844, 0.014294], [2.471517, 4.93703, 0.014296], [1.213932, 1.228537, 1.770716], [8.609662, 1.239222, 1.709294], [8.624756, 3.709778, 1.772164], [3.700096, 3.683041, 1.771253], [6.137961, 1.255729, 1.770311], [2.402133, 2.465392, 3.450683], [2.463649, 4.871709, 3.451266], [7.379841, -2.446496, 3.667452], [7.376439, 0.068173, 3.447065], [7.435186, 2.47069, 3.447365], [2.756192, 5.72634, 12.405964], [7.09933, -0.761358, 12.399823], [6.600068, 2.767487, 12.40791], [8.612166, 1.24612, 12.619779], [3.250111, 2.198526, 12.383562], [6.915254, 1.017581, 10.727381], [1.478938, 2.008167, 10.72005], [8.376502, 2.956945, 10.728263], [2.937233, 3.962451, 10.724645], [7.380855, -2.437706, 10.665906], [8.614587, 1.255489, 8.968984], [3.190184, 2.225182, 8.97981], [2.72004, 5.669576, 8.971939], [7.129046, -0.69685, 8.973829], [6.661176, 2.735102, 8.969526], [2.937802, 3.958296, 7.215332], [4.923564, 2.483365, 7.278757], [6.913891, 1.015971, 7.213212], [1.475816, 2.010217, 7.219294], [8.374446, 2.959153, 7.214806], [7.100561, -0.756943, 5.539573], [6.601851, 2.774116, 5.535468], [8.610109, 1.251639, 5.320665], [3.244932, 2.204755, 5.540471], [2.747424, 5.724835, 5.536113], [2.513367, 0.006984, 14.493368], [7.320742, 4.921799, 14.492026], [4.921571, -0.048849, 14.489818], [7.37614, -2.448527, 14.277801], [4.915292, 4.984034, 14.490991], [3.704921, 1.249336, 16.165735], [6.159423, -1.237179, 16.168903], [3.677235, 6.172444, 16.168477], [6.13084, 3.686495, 16.169185], [3.688968, -1.222171, 16.230013], [4.918345, 2.467913, 0.01411], [4.905995, 4.919029, 0.014531], [2.451052, 0.0215, 0.01455], [7.3877, 4.915793, 0.01486], [4.931444, 0.01784, 0.014221], [6.133115, 3.688251, 1.769888], [3.690281, -1.220103, 1.70976], [3.705927, 1.250417, 1.771992], [6.159321, -1.236798, 1.77209], [3.678148, 6.175035, 1.771161], [7.320639, 4.923646, 3.452619], [4.92337, -0.046476, 3.451263], [4.919509, 2.47433, 3.66603], [4.917054, 4.988127, 3.447515], [2.517336, 0.012404, 3.448414], [5.202826, 0.801338, 12.399745], [4.64307, 4.158042, 12.397688], [1.692923, 0.311128, 12.396355], [3.693878, -1.21203, 12.621108], [8.169373, 4.657844, 12.404465], [4.474474, 5.953811, 10.732225], [6.39924, 4.460006, 10.725521], [3.462449, 0.495956, 10.738967], [5.374799, -0.954162, 10.732003], [4.920509, 2.477016, 10.660306], [3.693915, -1.195716, 8.978135], [8.107584, 4.696179, 8.97267], [5.164512, 0.74883, 8.978844], [4.674384, 4.223302, 8.973503], [1.751076, 0.279346, 8.980469], [5.396263, -0.962629, 7.217429], [7.381201, -2.433811, 7.278283], [4.451078, 5.936528, 7.216891], [6.393237, 4.469457, 7.216677], [3.454047, 0.497659, 7.205617], [4.639674, 4.161028, 5.539446], [1.679951, 0.30963, 5.536074], [3.692086, -1.209514, 5.321961], [8.16862, 4.665737, 5.540556], [5.20892, 0.807824, 5.53602]]}, "relaxed_by_dft_angstrom": {"symbols": ["Ni", "Ni", "Ni", "Ni", "Ni", "Ni", "Ni", "Ni", "Ni", "Ni", "Ni", "Ni", "Ni", "Ni", "Ni", "Ni", "Ni", "Ni", "Ni", "Ni", "Ni", "Ni", "Ni", "Ni", "Ni", "Ni", "Ni", "Ni", "Ni", "Ni", "Ni", "Ni", "Ni", "Ni", "Ni", "Ni", "Ni", "Ni", "Ni", "Ni", "Ni", "Ni", "Ni", "Ni", "Ni", "Ni", "Ni", "Ni", "Ni", "Ni", "Ni", "Ni", "Ni", "Ni", "Ni", "Ni", "Ni", "Ni", "Ni", "Ni", "Ni", "Ni", "Ni", "Ni", "Ni", "Ni", "Ni", "Ni", "Ni", "Ni", "Ni", "Ni", "Ni", "Ni", "Ni", "Ni", "Ni", "Ni", "Ni", "Ni", "Ni", "Ni", "Si", "Ni", "Ni", "Ni", "Ni", "Ni", "Ni", "Ni", "Ni", "Ni", "Ni", "Ni", "Ni", "Ni", "Ni", "Ni", "Ni", "Ni"], "cell": [[7.378801, -2.4596, 0.0], [2.4596, 7.378801, 0.0], [0.0, 0.0, 17.910358]], "positions": [[7.436105, 2.467488, 14.494268], [2.397959, 2.451086, 14.485439], [2.464083, 4.863968, 14.486818], [4.913833, 2.46786, 14.268872], [7.377601, 0.063862, 14.495144], [8.624015, 3.706469, 16.168432], [3.698307, 3.677198, 16.166388], [6.137677, 1.253577, 16.168498], [1.212355, 1.222248, 16.171544], [8.610855, 1.234767, 16.229136], [7.378082, -2.452546, 0.015514], [7.365516, -0.001646, 0.014938], [7.370065, 2.479528, 0.013674], [2.468958, 2.453457, 0.014539], [2.47071, 4.935072, 0.015112], [1.213349, 1.226583, 1.770565], [8.609198, 1.23672, 1.708771], [8.624299, 3.708281, 1.772842], [3.699545, 3.680817, 1.771913], [6.136403, 1.253474, 1.769688], [2.399604, 2.462722, 3.452418], [2.462897, 4.870338, 3.45166], [7.380323, -2.448563, 3.667124], [7.374752, 0.065807, 3.446669], [7.434203, 2.466858, 3.44568], [2.753505, 5.726674, 12.407051], [7.09927, -0.755109, 12.402731], [6.600562, 2.772731, 12.409351], [8.610118, 1.246559, 12.61905], [3.244193, 2.209071, 12.382332], [6.918985, 1.021313, 10.729343], [1.479969, 2.008097, 10.720345], [8.374482, 2.9611, 10.727145], [2.936028, 3.967144, 10.722203], [7.380697, -2.434234, 10.666784], [8.613488, 1.257421, 8.968084], [3.188804, 2.228899, 8.976572], [2.720045, 5.670641, 8.969601], [7.129948, -0.694741, 8.971177], [6.661699, 2.738624, 8.96764], [2.937809, 3.960175, 7.214186], [4.925714, 2.485319, 7.278578], [6.914587, 1.018001, 7.210824], [1.475451, 2.01276, 7.219117], [8.374312, 2.960156, 7.213586], [7.101361, -0.756593, 5.539366], [6.602565, 2.778014, 5.53369], [8.609226, 1.251787, 5.320499], [3.247629, 2.206664, 5.541153], [2.748201, 5.723432, 5.536544], [2.512713, 0.000932, 14.498237], [7.320879, 4.918927, 14.491038], [4.926635, -0.04993, 14.490098], [7.377191, -2.450293, 14.278296], [4.914899, 4.980277, 14.494647], [3.705624, 1.246473, 16.164166], [6.159657, -1.23915, 16.169234], [3.676689, 6.168544, 16.170779], [6.131036, 3.684894, 16.16981], [3.689664, -1.225268, 16.230501], [4.917905, 2.465281, 0.013977], [4.905338, 4.916029, 0.015452], [2.45116, 0.019151, 0.014596], [7.38796, 4.913927, 0.015858], [4.930858, 0.015634, 0.013575], [6.132547, 3.686325, 1.770042], [3.689966, -1.222308, 1.710014], [3.70485, 1.24848, 1.771727], [6.158844, -1.238789, 1.772853], [3.67726, 6.173023, 1.7706], [7.319348, 4.920139, 3.454583], [4.922511, -0.049061, 3.451887], [4.918884, 2.472191, 3.664953], [4.91607, 4.986948, 3.446636], [2.51647, 0.010747, 3.447693], [5.19885, 0.806896, 12.398935], [4.643515, 4.163502, 12.399768], [1.689274, 0.315382, 12.400658], [3.695111, -1.20543, 12.620442], [8.171779, 4.665315, 12.403679], [4.467184, 5.950861, 10.731393], [6.397473, 4.463533, 10.725977], [3.462359, 0.497507, 10.739976], [5.382204, -0.952166, 10.730902], [4.921038, 2.481174, 10.659857], [3.694981, -1.192927, 8.97887], [8.108026, 4.6993, 8.97137], [5.167768, 0.753014, 8.977549], [4.676064, 4.224314, 8.970089], [1.748581, 0.279634, 8.975931], [5.398375, -0.961239, 7.218674], [7.381718, -2.433138, 7.276745], [4.452361, 5.936426, 7.218295], [6.395074, 4.470763, 7.214397], [3.454747, 0.499247, 7.203464], [4.640404, 4.163499, 5.539872], [1.682403, 0.310175, 5.536753], [3.692651, -1.209489, 5.323311], [8.172339, 4.665865, 5.541435], [5.210098, 0.807356, 5.535567]]}}, {"cell": "Σ5(100) twist boundary with one Si", "site": "in place of one Ni, 0.0 Å from site 4, 12 neighbours at 2.42–2.46 Å and the next at 3.40", "energy_from_the_grain_eV": 0.07, "dft_version": "0.2.0", "k_mesh": [4, 4, 2], "energy_eV": -579314.2568787902, "stress_GPa": [[1.8846, -0.0, -0.0], [-0.0, 1.8846, 0.0], [-0.0, 0.0, 0.4061]], "total_site_moment_bohr_magnetons": 78.97, "start_made_by": "relaxation in the learned potential PET-OMat", "start_angstrom": {"symbols": ["Ni", "Ni", "Ni", "Ni", "Ni", "Ni", "Ni", "Ni", "Ni", "Ni", "Ni", "Ni", "Ni", "Ni", "Ni", "Ni", "Ni", "Ni", "Ni", "Ni", "Ni", "Ni", "Ni", "Ni", "Ni", "Ni", "Ni", "Ni", "Ni", "Ni", "Ni", "Ni", "Ni", "Ni", "Si", "Ni", "Ni", "Ni", "Ni", "Ni", "Ni", "Ni", "Ni", "Ni", "Ni", "Ni", "Ni", "Ni", "Ni", "Ni", "Ni", "Ni", "Ni", "Ni", "Ni", "Ni", "Ni", "Ni", "Ni", "Ni", "Ni", "Ni", "Ni", "Ni", "Ni", "Ni", "Ni", "Ni", "Ni", "Ni", "Ni", "Ni", "Ni", "Ni", "Ni", "Ni", "Ni", "Ni", "Ni", "Ni", "Ni", "Ni", "Ni", "Ni", "Ni", "Ni", "Ni", "Ni", "Ni", "Ni", "Ni", "Ni", "Ni", "Ni", "Ni", "Ni", "Ni", "Ni", "Ni", "Ni"], "cell": [[7.378801, -2.4596, 0.0], [2.4596, 7.378801, 0.0], [0.0, 0.0, 17.910358]], "positions": [[7.439184, 2.481007, 14.491076], [2.404469, 2.47207, 14.491076], [2.462913, 4.878383, 14.491294], [4.921827, 2.476538, 14.276951], [7.38074, 0.074693, 14.491294], [8.627108, 3.718467, 16.168335], [3.702158, 3.689817, 16.168695], [6.141495, 1.263259, 16.168695], [1.216544, 1.23461, 16.168335], [8.611227, 1.246738, 16.230471], [7.381427, -2.442662, 0.015361], [7.369575, 0.008292, 0.01432], [7.372432, 2.489843, 0.014992], [2.471222, 2.463234, 0.014992], [2.474079, 4.944784, 0.01432], [1.216246, 1.23566, 1.771392], [8.611227, 1.246738, 1.709671], [8.627406, 3.717416, 1.771392], [3.702632, 3.689832, 1.771111], [6.141021, 1.263244, 1.771111], [2.404951, 2.472634, 3.449244], [2.465307, 4.878058, 3.449121], [7.381427, -2.442662, 3.66734], [7.378346, 0.075018, 3.449121], [7.438702, 2.480443, 3.449244], [2.748279, 5.720111, 12.395158], [7.095375, -0.767035, 12.395158], [6.600439, 2.758724, 12.404074], [8.611227, 1.246738, 12.61909], [3.243216, 2.194352, 12.404074], [6.903304, 1.01271, 10.725899], [1.465339, 1.999905, 10.725143], [8.378314, 2.953172, 10.725143], [2.940348, 3.940367, 10.725899], [7.381427, -2.442662, 10.66025], [8.611227, 1.246738, 8.970519], [3.183831, 2.2248, 8.968309], [2.712417, 5.672737, 8.986585], [7.131236, -0.71966, 8.986585], [6.659821, 2.728277, 8.968309], [2.933907, 3.943493, 7.214325], [4.921827, 2.476538, 7.277434], [6.909746, 1.009583, 7.214325], [1.469801, 2.000582, 7.218161], [8.373853, 2.952495, 7.218161], [7.098332, -0.763451, 5.537541], [6.600302, 2.757559, 5.538891], [8.611227, 1.246738, 5.320721], [3.243352, 2.195517, 5.538891], [2.745322, 5.716528, 5.537541], [2.519982, 0.017624, 14.491294], [7.323672, 4.935452, 14.491294], [4.926296, -0.040819, 14.491076], [7.381427, -2.442662, 14.272934], [4.917358, 4.993895, 14.491076], [3.708549, 1.25687, 16.168695], [6.163754, -1.228744, 16.168335], [3.679899, 6.181821, 16.168335], [6.135106, 3.696207, 16.168695], [3.692027, -1.212862, 16.230471], [4.921827, 2.476538, 0.014376], [4.908522, 4.927143, 0.014992], [2.45358, 0.028791, 0.01432], [7.390074, 4.924286, 0.01432], [4.93513, 0.025933, 0.014992], [6.13512, 3.695733, 1.771111], [3.692027, -1.212862, 1.709671], [3.708534, 1.257343, 1.771111], [6.162704, -1.229042, 1.771392], [3.68095, 6.182119, 1.771392], [7.323347, 4.933058, 3.449121], [4.925732, -0.040337, 3.449244], [4.921827, 2.476538, 3.666786], [4.917922, 4.993414, 3.449244], [2.520307, 0.020018, 3.449121], [5.204013, 0.797927, 12.404074], [4.639641, 4.155149, 12.404074], [1.678253, 0.302991, 12.395158], [3.692027, -1.212862, 12.61909], [8.1654, 4.650085, 12.395158], [4.445194, 5.933026, 10.725143], [6.385655, 4.458016, 10.725899], [3.457997, 0.495061, 10.725899], [5.39846, -0.97995, 10.725143], [4.921827, 2.476538, 10.663502], [3.692027, -1.212862, 8.970519], [8.118026, 4.685948, 8.986585], [5.173565, 0.738544, 8.968309], [4.670088, 4.214533, 8.968309], [1.725628, 0.267128, 8.986585], [5.397783, -0.975488, 7.218161], [7.381427, -2.442662, 7.267197], [4.445871, 5.928564, 7.218161], [6.388782, 4.464457, 7.214325], [3.454871, 0.488619, 7.214325], [4.640806, 4.155013, 5.538891], [1.681836, 0.300034, 5.537541], [3.692027, -1.212862, 5.320721], [8.161816, 4.653042, 5.537541], [5.202848, 0.798064, 5.538891]]}, "relaxed_by_dft_angstrom": {"symbols": ["Ni", "Ni", "Ni", "Ni", "Ni", "Ni", "Ni", "Ni", "Ni", "Ni", "Ni", "Ni", "Ni", "Ni", "Ni", "Ni", "Ni", "Ni", "Ni", "Ni", "Ni", "Ni", "Ni", "Ni", "Ni", "Ni", "Ni", "Ni", "Ni", "Ni", "Ni", "Ni", "Ni", "Ni", "Si", "Ni", "Ni", "Ni", "Ni", "Ni", "Ni", "Ni", "Ni", "Ni", "Ni", "Ni", "Ni", "Ni", "Ni", "Ni", "Ni", "Ni", "Ni", "Ni", "Ni", "Ni", "Ni", "Ni", "Ni", "Ni", "Ni", "Ni", "Ni", "Ni", "Ni", "Ni", "Ni", "Ni", "Ni", "Ni", "Ni", "Ni", "Ni", "Ni", "Ni", "Ni", "Ni", "Ni", "Ni", "Ni", "Ni", "Ni", "Ni", "Ni", "Ni", "Ni", "Ni", "Ni", "Ni", "Ni", "Ni", "Ni", "Ni", "Ni", "Ni", "Ni", "Ni", "Ni", "Ni", "Ni"], "cell": [[7.378801, -2.4596, 0.0], [2.4596, 7.378801, 0.0], [0.0, 0.0, 17.910358]], "positions": [[7.441597, 2.482468, 14.488719], [2.402057, 2.470608, 14.488719], [2.466045, 4.878652, 14.495688], [4.921827, 2.476538, 14.279513], [7.377609, 0.074424, 14.495688], [8.62624, 3.718811, 16.168437], [3.702561, 3.688453, 16.168232], [6.141093, 1.264623, 16.168232], [1.217414, 1.234265, 16.168437], [8.611227, 1.246738, 16.230351], [7.381427, -2.442662, 0.015884], [7.369278, 0.008422, 0.014396], [7.372245, 2.489933, 0.015065], [2.471409, 2.463143, 0.015065], [2.474376, 4.944654, 0.014396], [1.215947, 1.235606, 1.771491], [8.611227, 1.246738, 1.709082], [8.627707, 3.717471, 1.771491], [3.703094, 3.690476, 1.771479], [6.14056, 1.2626, 1.771479], [2.404186, 2.472357, 3.449431], [2.465173, 4.878182, 3.449469], [7.381427, -2.442662, 3.666784], [7.37848, 0.074894, 3.449469], [7.439468, 2.480719, 3.449431], [2.740668, 5.713156, 12.398015], [7.102985, -0.76008, 12.398015], [6.600212, 2.754332, 12.402285], [8.611227, 1.246738, 12.619213], [3.243441, 2.198745, 12.402285], [6.903806, 1.013875, 10.725654], [1.464164, 1.998158, 10.726487], [8.379489, 2.954918, 10.726487], [2.939848, 3.939202, 10.725654], [7.381427, -2.442662, 10.665121], [8.611227, 1.246738, 8.967848], [3.182577, 2.227873, 8.967905], [2.712337, 5.669423, 8.982372], [7.131317, -0.716347, 8.982372], [6.661076, 2.725204, 8.967905], [2.935983, 3.943287, 7.212844], [4.921827, 2.476538, 7.277747], [6.907671, 1.00979, 7.212844], [1.469718, 2.002138, 7.217857], [8.373935, 2.950939, 7.217857], [7.095863, -0.763942, 5.538231], [6.600632, 2.754803, 5.53934], [8.611227, 1.246738, 5.31965], [3.243021, 2.198273, 5.53934], [2.74779, 5.717019, 5.538231], [2.519713, 0.020756, 14.495688], [7.323941, 4.93232, 14.495688], [4.927757, -0.043232, 14.488719], [7.381427, -2.442662, 14.277629], [4.915897, 4.996308, 14.488719], [3.709912, 1.257272, 16.168232], [6.1641, -1.227875, 16.168437], [3.679554, 6.180951, 16.168437], [6.133741, 3.695804, 16.168232], [3.692027, -1.212862, 16.230351], [4.921827, 2.476538, 0.01542], [4.908432, 4.926956, 0.015065], [2.453711, 0.029087, 0.014396], [7.389943, 4.923989, 0.014396], [4.935222, 0.02612, 0.015065], [6.135765, 3.695271, 1.771479], [3.692027, -1.212862, 1.709082], [3.707889, 1.257805, 1.771479], [6.162759, -1.229342, 1.771491], [3.680894, 6.182418, 1.771491], [7.323471, 4.933192, 3.449469], [4.926007, -0.041103, 3.449431], [4.921827, 2.476538, 3.664447], [4.917646, 4.994179, 3.449431], [2.520183, 0.019885, 3.449469], [5.19962, 0.798153, 12.402285], [4.644033, 4.154924, 12.402285], [1.685209, 0.29538, 12.398015], [3.692027, -1.212862, 12.619213], [8.158445, 4.657697, 12.398015], [4.443447, 5.934201, 10.726487], [6.38449, 4.458517, 10.725654], [3.459163, 0.494559, 10.725654], [5.400207, -0.981124, 10.726487], [4.921827, 2.476538, 10.661055], [3.692027, -1.212862, 8.967848], [8.114711, 4.686028, 8.982372], [5.170492, 0.737289, 8.967905], [4.673161, 4.215788, 8.967905], [1.728942, 0.267048, 8.982372], [5.396227, -0.97557, 7.217857], [7.381427, -2.442662, 7.268261], [4.447426, 5.928647, 7.217857], [6.388575, 4.462382, 7.212844], [3.455078, 0.490694, 7.212844], [4.643562, 4.155344, 5.53934], [1.681346, 0.302502, 5.538231], [3.692027, -1.212862, 5.31965], [8.162307, 4.650575, 5.538231], [5.200092, 0.797733, 5.53934]]}}, {"cell": "Σ5(100) twist boundary with one Si", "site": "interstitial, with the grains slid, 9 neighbours at 2.14–2.38 Å and the next at 3.01", "energy_from_the_grain_eV": 0.319, "dft_version": "0.2.0", "k_mesh": [4, 4, 2], "energy_eV": -585159.2628827447, "stress_GPa": [[-0.6431, -0.1032, 0.8357], [-0.1032, -0.5968, -0.3147], [0.8357, -0.3147, -1.3394]], "total_site_moment_bohr_magnetons": 78.51, "start_made_by": "relaxation in the learned potential PET-OMat", "start_angstrom": {"symbols": ["Ni", "Ni", "Ni", "Ni", "Ni", "Ni", "Ni", "Ni", "Ni", "Ni", "Ni", "Ni", "Ni", "Ni", "Ni", "Ni", "Ni", "Ni", "Ni", "Ni", "Ni", "Ni", "Ni", "Ni", "Ni", "Ni", "Ni", "Ni", "Ni", "Ni", "Ni", "Ni", "Ni", "Ni", "Ni", "Ni", "Ni", "Ni", "Ni", "Ni", "Ni", "Ni", "Ni", "Ni", "Ni", "Ni", "Ni", "Ni", "Ni", "Ni", "Ni", "Ni", "Ni", "Ni", "Ni", "Ni", "Ni", "Ni", "Ni", "Ni", "Ni", "Ni", "Ni", "Ni", "Ni", "Ni", "Ni", "Ni", "Ni", "Ni", "Ni", "Ni", "Ni", "Ni", "Ni", "Ni", "Ni", "Ni", "Ni", "Ni", "Ni", "Ni", "Ni", "Ni", "Ni", "Ni", "Ni", "Ni", "Ni", "Ni", "Ni", "Ni", "Ni", "Ni", "Ni", "Ni", "Ni", "Ni", "Ni", "Ni", "Si"], "cell": [[7.378801, -2.4596, 0.0], [2.4596, 7.378801, 0.0], [0.0, 0.0, 17.910358]], "positions": [[6.881167, 3.132833, 14.475877], [2.066045, 3.00427, 14.526737], [1.94126, 5.450792, 14.409123], [4.392312, 3.042334, 14.576639], [7.084252, 0.57478, 14.353558], [8.166599, 4.24145, 16.226646], [3.22607, 4.290478, 16.210483], [5.721343, 1.778511, 16.174958], [0.781316, 1.799616, 16.216921], [8.16294, 1.800648, 16.18529], [6.950501, -1.902467, 0.028786], [6.937925, 0.570956, 0.020626], [6.931338, 3.007441, 0.018002], [2.010801, 3.035364, 0.032714], [2.022669, 5.482219, 0.035976], [0.786546, 1.801257, 1.756177], [8.160422, 1.786751, 1.780252], [8.1755, 4.224791, 1.725733], [3.272932, 4.265393, 1.764567], [5.735538, 1.773858, 1.78365], [2.099779, 3.014572, 3.398484], [1.995564, 5.439308, 3.491314], [6.927082, -1.944617, 3.42557], [7.036851, 0.552443, 3.626749], [6.912281, 3.093698, 3.493361], [3.06136, 5.187338, 12.37557], [7.887287, -1.209315, 12.53194], [7.422366, 2.352199, 12.369135], [9.069936, 0.805696, 12.300353], [3.367834, 1.679812, 12.61687], [7.304461, 0.444245, 10.73348], [1.942415, 1.448964, 10.655122], [8.844577, 2.486385, 10.571207], [3.397926, 3.412839, 10.660524], [7.81265, -2.932098, 10.68421], [9.043214, 0.712143, 8.939202], [3.657009, 1.693605, 8.962383], [3.142224, 5.155503, 8.896646], [7.561339, -1.246788, 8.937845], [7.048172, 2.179679, 8.957839], [3.390734, 3.406922, 7.188542], [5.320989, 1.947688, 7.173817], [7.292206, 0.462112, 7.238783], [1.915476, 1.465463, 7.206501], [8.773252, 2.467211, 7.209541], [7.636744, -1.198768, 5.454613], [7.047779, 2.139005, 5.537535], [8.978529, 0.772765, 5.564596], [3.540531, 1.743437, 5.331006], [3.118196, 5.117263, 5.503539], [1.960039, 0.587839, 14.464154], [6.985514, 5.502367, 14.515771], [4.363016, 0.484208, 14.52701], [6.909531, -1.895935, 14.520453], [4.523659, 5.469118, 14.318921], [3.22282, 1.769143, 16.253083], [5.717102, -0.657466, 16.208009], [3.239758, 6.691834, 16.160099], [5.686773, 4.280756, 16.212718], [3.203359, -0.69434, 16.213759], [4.487386, 3.018433, 0.01637], [4.461235, 5.483322, 0.036817], [2.004447, 0.537307, 0.032656], [6.934072, 5.485465, 0.029894], [4.49098, 0.550643, 0.018288], [5.70558, 4.258993, 1.753982], [3.243367, -0.675353, 1.775944], [3.258706, 1.764194, 1.7161], [5.73558, -0.650789, 1.758675], [3.273809, 6.690295, 1.802106], [7.01684, 5.481993, 3.39695], [4.459476, 0.525706, 3.478054], [4.470443, 2.969474, 3.419512], [4.576616, 5.464716, 3.633334], [1.997831, 0.62892, 3.493705], [5.690884, -0.373315, 12.648926], [5.021984, 3.780949, 12.421823], [2.175644, -0.407812, 12.378659], [4.001906, -1.846995, 12.303141], [8.588737, 4.398647, 12.547038], [4.824586, 5.380946, 10.594274], [6.838348, 3.908264, 10.638002], [3.902929, -0.02495, 10.734271], [5.857761, -1.52331, 10.632221], [5.357315, 1.910661, 10.805166], [4.124935, -1.726808, 8.930793], [8.553643, 4.174633, 8.908651], [5.591843, 0.239256, 8.967986], [5.104233, 3.633857, 8.940466], [2.152543, -0.243421, 8.931513], [5.844629, -1.493663, 7.183106], [7.781476, -2.956701, 7.170531], [4.849881, 5.378012, 7.238158], [6.826614, 3.913749, 7.206418], [3.868699, 0.021097, 7.207284], [5.169856, 3.716036, 5.454582], [2.135732, -0.322073, 5.541856], [4.063882, -1.691591, 5.565295], [8.463069, 4.203394, 5.339456], [5.577669, 0.198449, 5.487467], [5.529337, 1.747781, 13.151058]]}, "relaxed_by_dft_angstrom": {"symbols": ["Ni", "Ni", "Ni", "Ni", "Ni", "Ni", "Ni", "Ni", "Ni", "Ni", "Ni", "Ni", "Ni", "Ni", "Ni", "Ni", "Ni", "Ni", "Ni", "Ni", "Ni", "Ni", "Ni", "Ni", "Ni", "Ni", "Ni", "Ni", "Ni", "Ni", "Ni", "Ni", "Ni", "Ni", "Ni", "Ni", "Ni", "Ni", "Ni", "Ni", "Ni", "Ni", "Ni", "Ni", "Ni", "Ni", "Ni", "Ni", "Ni", "Ni", "Ni", "Ni", "Ni", "Ni", "Ni", "Ni", "Ni", "Ni", "Ni", "Ni", "Ni", "Ni", "Ni", "Ni", "Ni", "Ni", "Ni", "Ni", "Ni", "Ni", "Ni", "Ni", "Ni", "Ni", "Ni", "Ni", "Ni", "Ni", "Ni", "Ni", "Ni", "Ni", "Ni", "Ni", "Ni", "Ni", "Ni", "Ni", "Ni", "Ni", "Ni", "Ni", "Ni", "Ni", "Ni", "Ni", "Ni", "Ni", "Ni", "Ni", "Si"], "cell": [[7.378801, -2.4596, 0.0], [2.4596, 7.378801, 0.0], [0.0, 0.0, 17.910358]], "positions": [[6.893629, 3.14006, 14.479396], [2.050051, 2.999351, 14.530909], [1.954787, 5.450666, 14.411831], [4.382666, 3.056653, 14.569293], [7.064974, 0.560535, 14.371577], [8.162699, 4.241535, 16.229699], [3.225718, 4.287449, 16.21618], [5.711202, 1.78621, 16.172203], [0.778434, 1.797469, 16.219945], [8.162068, 1.804108, 16.183235], [6.948618, -1.90184, 0.029241], [6.929594, 0.570595, 0.019941], [6.927076, 3.005715, 0.018657], [2.005225, 3.037282, 0.03123], [2.016995, 5.487237, 0.039004], [0.780877, 1.801639, 1.754558], [8.15672, 1.78836, 1.783117], [8.164405, 4.226336, 1.725484], [3.270156, 4.262704, 1.761675], [5.722629, 1.778555, 1.784772], [2.084805, 3.005961, 3.394746], [1.994888, 5.439877, 3.497001], [6.911258, -1.942379, 3.432645], [7.021845, 0.555088, 3.619966], [6.906018, 3.099518, 3.494506], [3.082269, 5.176716, 12.381325], [7.866867, -1.218914, 12.522546], [7.422809, 2.338546, 12.372734], [9.069555, 0.799832, 12.299194], [3.374348, 1.680063, 12.60878], [7.316244, 0.442679, 10.724084], [1.946441, 1.454044, 10.65702], [8.840013, 2.480098, 10.574628], [3.398055, 3.417773, 10.66258], [7.818346, -2.939236, 10.685591], [9.048051, 0.710935, 8.939836], [3.662062, 1.694042, 8.95928], [3.149275, 5.155369, 8.900165], [7.562227, -1.251134, 8.939023], [7.050558, 2.183028, 8.952488], [3.391565, 3.411822, 7.187904], [5.331457, 1.946723, 7.173293], [7.305862, 0.453922, 7.238128], [1.921874, 1.467633, 7.206373], [8.775617, 2.461112, 7.209947], [7.637818, -1.19898, 5.451198], [7.065562, 2.139129, 5.533739], [8.989024, 0.767001, 5.565514], [3.549582, 1.734984, 5.339199], [3.132008, 5.12034, 5.49929], [1.956821, 0.60189, 14.460584], [6.977242, 5.500971, 14.523868], [4.361005, 0.483481, 14.530619], [6.897638, -1.896445, 14.512107], [4.515663, 5.484622, 14.324417], [3.215891, 1.77355, 16.249288], [5.715849, -0.662902, 16.211335], [3.23327, 6.696203, 16.157613], [5.681947, 4.283499, 16.20902], [3.200843, -0.690946, 16.217236], [4.485038, 3.020001, 0.016481], [4.454071, 5.483001, 0.038398], [2.002582, 0.536182, 0.033226], [6.929938, 5.487779, 0.028578], [4.485563, 0.558276, 0.017328], [5.699684, 4.25969, 1.754708], [3.240882, -0.673732, 1.777554], [3.247987, 1.765817, 1.717308], [5.73261, -0.652856, 1.757344], [3.26208, 6.694456, 1.804479], [7.002576, 5.473517, 3.392784], [4.458426, 0.526749, 3.483884], [4.453196, 2.972479, 3.427711], [4.562376, 5.4685, 3.627452], [1.991608, 0.634293, 3.493568], [5.6948, -0.349105, 12.633798], [5.038081, 3.784771, 12.4164], [2.184676, -0.39843, 12.374467], [4.010582, -1.839483, 12.302707], [8.588369, 4.373037, 12.545027], [4.83861, 5.374073, 10.597092], [6.849549, 3.909055, 10.640395], [3.898338, -0.029849, 10.7222], [5.859315, -1.525535, 10.635558], [5.361912, 1.909692, 10.796484], [4.135243, -1.72975, 8.930824], [8.564067, 4.167862, 8.907519], [5.598414, 0.238711, 8.965326], [5.107226, 3.635653, 8.939034], [2.155143, -0.243404, 8.934225], [5.846973, -1.491188, 7.181284], [7.793274, -2.959674, 7.169805], [4.863241, 5.372544, 7.239589], [6.836143, 3.918691, 7.203644], [3.86936, 0.015337, 7.209945], [5.169415, 3.715727, 5.453004], [2.153523, -0.321842, 5.537441], [4.074172, -1.697413, 5.565604], [8.47234, 4.19645, 5.344877], [5.590857, 0.200921, 5.485161], [5.52908, 1.754785, 13.17053]]}}], "run_times": ["r²SCAN equation of state in the DFT code (1 atoms): 30 s on 16 vCPUs (AMD EPYC).", "vibrations with the learned potential PET-OMat (108 atoms): 71 s on 16 vCPUs (AMD EPYC).", "search for sites, and vibrations, with the learned potential PET-OMat, 4 runs (88 to 108 atoms): 148 to 309 s each on 16 vCPUs (AMD EPYC).", "r²SCAN relaxation, 4 runs (100 to 108 atoms): 260 to 630 s each on 16 vCPUs (AMD EPYC).", "search for the boundary's structure with the learned potential PET-OMat, 3 runs (88 to 100 atoms): 43 to 80 s each on 16 vCPUs (AMD EPYC, Intel Xeon).", "r²SCAN relaxation, 11 runs (88 to 101 atoms): 182 to 2,528 s each on 60 vCPUs (AMD EPYC)."]}